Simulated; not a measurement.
{"series": "Added H atoms in amorphous In–Ga–Zn oxides in which Zn is 5/6 of the cations", "what_changes": "how much of the rest is Ga, in place of In, and the rate of cooling where the members' names differ in it", "about": "These values are gathered from the members' own records, and the series may have further members that aren't given here. A pair of members is compared in the methods that have both. The methods disagree on it if two put it in opposite orders, each by more than any stated margin, and it's otherwise too close to tell if one is within that margin. Signs are counted likewise. A percentage is null where the mean size is within the margin. Agreement between methods doesn't show that they're right.", "quantities": [{"quantity": "the share of sites that aren't at charge +1 with the Fermi level at the conduction edge, before any hop, in %", "methods_and_checks": ["Plane-wave PAW DFT, in periodic amorphous cells of about 72 metal atoms that a learned potential quenched and r²SCAN relaxed. r²SCAN found the structures, and the hybrids are single points there. DD-PBE0 has 1/ε∞ of exact exchange, and HISS is a double range-separated hybrid. \"HSE06, relaxed\" is no single point, but has each structure converged again in HSE06. At each charge DFT relaxed starting structures about the site, and for a full shell that stayed there a learned potential proposed more. The lowest form at the site was taken, which needn't be the lowest in the cell. Where hops were searched, it then settled, step by step, into any lower minimum that it reaches with its electrons kept, either over less than 0.2 eV or, if that minimum is no hop away, by a way no higher than its lowest hop. Values are for the settled form unless they say otherwise. H was searched throughout one sphere, of radius 3.5 Å about an O, so its forms lie at different places. At +1 it's a hydroxyl. At −1 it was searched as H⁻ on metal, and separately as a hydroxyl beside two electrons that metals trap within 4.2 Å of the H, and a level takes the lower of those in each method unless it says otherwise. That second search mostly began by drawing two metals together as the O between them made way. It had no learned potential, hops or settling, so how fast its form arises is unknown, and charge 0 wasn't started from it. A formation energy has the Fermi level at the conduction edge, counts O from ½O₂ and H from ½H₂ at rest, and has Kumagai and Oba's correction for a charge's images. A level (q/q′) is the Fermi level at which those charges tie. Levels are counted from the same method's conduction edge in the perfect cell, with its atoms at rest, so a negative one is in the gap and a positive one in the band. A site that traps nothing in r²SCAN counts as a donor in the hybrids too, in which no search was made. From each method's conduction edge, 29 levels lay on average 0.57 eV higher in r²SCAN than in the RPA with G₀W₀'s edge, and 0.40 higher in HSE06 (19 and 14% of G₀W₀'s gap). DD-PBE0's and HISS's differed from the RPA's by 2 and 5% of it (root mean squares), though their gaps are 17% wider. In a larger sample r²SCAN's offset from the RPA was about 60% greater in Ga₂O₃ than in In-rich films, and HSE06's 35% (from seven and eight levels), so both probably understate a fall in levels with Ga. Shallow forms may ionise in a larger cell, and are commonest in films with little Ga. We found no measured thermodynamic level or formation energy of this defect in an amorphous film, so those and their trends with composition are unchecked. r²SCAN and HSE06 make H a shallow donor in crystalline ZnO, In₂O₃ and β-Ga₂O₃, as H or muonium is observed to be, while DD-PBE0 and HISS put its (+1/−1) level 0.3 eV under β-Ga₂O₃'s conduction edge. In dense amorphous InGaZnO₄ each method makes the lowest H⁺ stabler than the lowest H⁻ up to the conduction edge, in all eight cells, and in HSE06 no neutral atom was stable at any of 58 sites, as measured carriers and muons imply. A hydroxyl beside two trapped electrons, which was searched after that check, is stabler than the cell's lowest H⁺ at the edge in one of them in DD-PBE0 and HISS, and in none in r²SCAN or HSE06. With no bar set, H⁻'s filled level there (at the 50 or so sites where it stood out from the valence band) was on average 27% shallower in HSE06 than a measured state that grows with H but may be OH's, and 3 to 6% deeper in HISS and DD-PBE0. Five of hydrogen's harmonic wavenumbers in crystalline ZnO and In₂O₃ were 5.3% from measured ones in r²SCAN (root mean square, with the stretches' anharmonicity taken out), which just misses our bar of 5%. HSE06's gap of amorphous InGaZnO₄ is 21% under measured ones, and DD-PBE0's and HISS's are 8 to 9% over."], "members": [{"member": "In:Ga:Zn = 1:0:5, cooled at 30 K/ps", "note": "Of 24 sites.", "r²SCAN": 0.0, "HSE06": 0.0, "DD-PBE0": 0.0, "HISS": 0.0}, {"member": "In:Ga:Zn = 0:1:5, cooled at 30 K/ps", "note": "Of 28 sites.", "r²SCAN": 0.0, "HSE06": 0.0, "DD-PBE0": 50.0, "HISS": 14.0}], "agreement": {"margin": 14.0, "all methods": {"on_each_member's_sign": {"agree": 0, "disagree": 0, "too_close_to_tell": 2}, "on_each_pair's_order": {"agree": 0, "disagree": 0, "too_close_to_tell": 1}}, "HSE06 against r²SCAN": {"on_each_member's_sign": {"agree": 0, "disagree": 0, "too_close_to_tell": 2}, "on_each_pair's_order": {"agree": 0, "disagree": 0, "too_close_to_tell": 1}, "mean_difference": 0.0, "mean_absolute_difference_as_percent_of_the_mean_size": null, "mean_absolute_difference_in_changes_between_members_as_percent_of_their_mean_size": null}, "DD-PBE0 against r²SCAN": {"on_each_member's_sign": {"agree": 0, "disagree": 0, "too_close_to_tell": 2}, "on_each_pair's_order": {"agree": 0, "disagree": 0, "too_close_to_tell": 1}, "mean_difference": 25.0, "mean_absolute_difference_as_percent_of_the_mean_size": null, "mean_absolute_difference_in_changes_between_members_as_percent_of_their_mean_size": null}, "HISS against r²SCAN": {"on_each_member's_sign": {"agree": 0, "disagree": 0, "too_close_to_tell": 2}, "on_each_pair's_order": {"agree": 0, "disagree": 0, "too_close_to_tell": 1}, "mean_difference": 7.0, "mean_absolute_difference_as_percent_of_the_mean_size": null, "mean_absolute_difference_in_changes_between_members_as_percent_of_their_mean_size": null}}}, {"quantity": "the mean over sites of the level (+1/−1) from the conduction edge, in eV", "methods_and_checks": ["Plane-wave PAW DFT, in periodic amorphous cells of about 72 metal atoms that a learned potential quenched and r²SCAN relaxed. r²SCAN found the structures, and the hybrids are single points there. DD-PBE0 has 1/ε∞ of exact exchange, and HISS is a double range-separated hybrid. \"HSE06, relaxed\" is no single point, but has each structure converged again in HSE06. At each charge DFT relaxed starting structures about the site, and for a full shell that stayed there a learned potential proposed more. The lowest form at the site was taken, which needn't be the lowest in the cell. Where hops were searched, it then settled, step by step, into any lower minimum that it reaches with its electrons kept, either over less than 0.2 eV or, if that minimum is no hop away, by a way no higher than its lowest hop. Values are for the settled form unless they say otherwise. H was searched throughout one sphere, of radius 3.5 Å about an O, so its forms lie at different places. At +1 it's a hydroxyl. At −1 it was searched as H⁻ on metal, and separately as a hydroxyl beside two electrons that metals trap within 4.2 Å of the H, and a level takes the lower of those in each method unless it says otherwise. That second search mostly began by drawing two metals together as the O between them made way. It had no learned potential, hops or settling, so how fast its form arises is unknown, and charge 0 wasn't started from it. A formation energy has the Fermi level at the conduction edge, counts O from ½O₂ and H from ½H₂ at rest, and has Kumagai and Oba's correction for a charge's images. A level (q/q′) is the Fermi level at which those charges tie. Levels are counted from the same method's conduction edge in the perfect cell, with its atoms at rest, so a negative one is in the gap and a positive one in the band. A site that has no such form, as one that traps nothing, has no value. Two sites of a cell that give the same values, as where they lead to one form, count once. The methods share their sites, so they can agree on a difference that is only the sites' scatter, and the margin is only about one standard error of a difference. From each method's conduction edge, 29 levels lay on average 0.57 eV higher in r²SCAN than in the RPA with G₀W₀'s edge, and 0.40 higher in HSE06 (19 and 14% of G₀W₀'s gap). DD-PBE0's and HISS's differed from the RPA's by 2 and 5% of it (root mean squares), though their gaps are 17% wider. In a larger sample r²SCAN's offset from the RPA was about 60% greater in Ga₂O₃ than in In-rich films, and HSE06's 35% (from seven and eight levels), so both probably understate a fall in levels with Ga. Shallow forms may ionise in a larger cell, and are commonest in films with little Ga. We found no measured thermodynamic level or formation energy of this defect in an amorphous film, so those and their trends with composition are unchecked. r²SCAN and HSE06 make H a shallow donor in crystalline ZnO, In₂O₃ and β-Ga₂O₃, as H or muonium is observed to be, while DD-PBE0 and HISS put its (+1/−1) level 0.3 eV under β-Ga₂O₃'s conduction edge. In dense amorphous InGaZnO₄ each method makes the lowest H⁺ stabler than the lowest H⁻ up to the conduction edge, in all eight cells, and in HSE06 no neutral atom was stable at any of 58 sites, as measured carriers and muons imply. A hydroxyl beside two trapped electrons, which was searched after that check, is stabler than the cell's lowest H⁺ at the edge in one of them in DD-PBE0 and HISS, and in none in r²SCAN or HSE06. With no bar set, H⁻'s filled level there (at the 50 or so sites where it stood out from the valence band) was on average 27% shallower in HSE06 than a measured state that grows with H but may be OH's, and 3 to 6% deeper in HISS and DD-PBE0. Five of hydrogen's harmonic wavenumbers in crystalline ZnO and In₂O₃ were 5.3% from measured ones in r²SCAN (root mean square, with the stretches' anharmonicity taken out), which just misses our bar of 5%. HSE06's gap of amorphous InGaZnO₄ is 21% under measured ones, and DD-PBE0's and HISS's are 8 to 9% over."], "members": [{"member": "In:Ga:Zn = 1:0:5, cooled at 30 K/ps", "note": "Over 23 of 24 sites, with a standard error of about 0.04. At 15 of those 23 sites it rests on a form that is shallow in r²SCAN, with a filled level over the conduction edge or within 0.3 eV of it, and half or more of such forms ionised in a larger cell.", "r²SCAN": 1.0, "HSE06": 0.83, "DD-PBE0": 0.52, "HISS": 0.54, "HSE06, relaxed": 0.81}, {"member": "In:Ga:Zn = 0:1:5, cooled at 30 K/ps", "note": "Over 28 of 28 sites, with a standard error of about 0.04. At 4 of those 28 sites it rests on a form that is shallow in r²SCAN, with a filled level over the conduction edge or within 0.3 eV of it, and half or more of such forms ionised in a larger cell.", "r²SCAN": 0.67, "HSE06": 0.44, "DD-PBE0": 0.01, "HISS": 0.14, "HSE06, relaxed": 0.43}], "agreement": {"margin": 0.06, "all methods": {"on_each_member's_sign": {"agree": 1, "disagree": 0, "too_close_to_tell": 1}, "on_each_pair's_order": {"agree": 1, "disagree": 0}}, "HSE06 against r²SCAN": {"on_each_member's_sign": {"agree": 2, "disagree": 0}, "on_each_pair's_order": {"agree": 1, "disagree": 0}, "mean_difference": -0.2, "mean_absolute_difference_as_percent_of_the_mean_size": 24.0, "mean_absolute_difference_in_changes_between_members_as_percent_of_their_mean_size": 18.2}, "DD-PBE0 against r²SCAN": {"on_each_member's_sign": {"agree": 1, "disagree": 0, "too_close_to_tell": 1}, "on_each_pair's_order": {"agree": 1, "disagree": 0}, "mean_difference": -0.57, "mean_absolute_difference_as_percent_of_the_mean_size": 68.3, "mean_absolute_difference_in_changes_between_members_as_percent_of_their_mean_size": 54.5}, "HISS against r²SCAN": {"on_each_member's_sign": {"agree": 2, "disagree": 0}, "on_each_pair's_order": {"agree": 1, "disagree": 0}, "mean_difference": -0.495, "mean_absolute_difference_as_percent_of_the_mean_size": 59.3, "mean_absolute_difference_in_changes_between_members_as_percent_of_their_mean_size": 21.2}, "HSE06, relaxed against r²SCAN": {"on_each_member's_sign": {"agree": 2, "disagree": 0}, "on_each_pair's_order": {"agree": 1, "disagree": 0}, "mean_difference": -0.215, "mean_absolute_difference_as_percent_of_the_mean_size": 25.7, "mean_absolute_difference_in_changes_between_members_as_percent_of_their_mean_size": 15.2}}}, {"quantity": "the mean over sites of the level (+1/−1) from the conduction edge once each charge has made the most downhill of its lowest few hops, if any, in eV", "methods_and_checks": ["Plane-wave PAW DFT, in periodic amorphous cells of about 72 metal atoms that a learned potential quenched and r²SCAN relaxed. r²SCAN found the structures, and the hybrids are single points there. DD-PBE0 has 1/ε∞ of exact exchange, and HISS is a double range-separated hybrid. \"HSE06, relaxed\" is no single point, but has each structure converged again in HSE06. At each charge DFT relaxed starting structures about the site, and for a full shell that stayed there a learned potential proposed more. The lowest form at the site was taken, which needn't be the lowest in the cell. Where hops were searched, it then settled, step by step, into any lower minimum that it reaches with its electrons kept, either over less than 0.2 eV or, if that minimum is no hop away, by a way no higher than its lowest hop. Values are for the settled form unless they say otherwise. H was searched throughout one sphere, of radius 3.5 Å about an O, so its forms lie at different places. At +1 it's a hydroxyl. At −1 it was searched as H⁻ on metal, and separately as a hydroxyl beside two electrons that metals trap within 4.2 Å of the H, and a level takes the lower of those in each method unless it says otherwise. That second search mostly began by drawing two metals together as the O between them made way. It had no learned potential, hops or settling, so how fast its form arises is unknown, and charge 0 wasn't started from it. A formation energy has the Fermi level at the conduction edge, counts O from ½O₂ and H from ½H₂ at rest, and has Kumagai and Oba's correction for a charge's images. A level (q/q′) is the Fermi level at which those charges tie. Levels are counted from the same method's conduction edge in the perfect cell, with its atoms at rest, so a negative one is in the gap and a positive one in the band. A site that has no such form, as one that traps nothing, has no value. Two sites of a cell that give the same values, as where they lead to one form, count once. The methods share their sites, so they can agree on a difference that is only the sites' scatter, and the margin is only about one standard error of a difference. From each method's conduction edge, 29 levels lay on average 0.57 eV higher in r²SCAN than in the RPA with G₀W₀'s edge, and 0.40 higher in HSE06 (19 and 14% of G₀W₀'s gap). DD-PBE0's and HISS's differed from the RPA's by 2 and 5% of it (root mean squares), though their gaps are 17% wider. In a larger sample r²SCAN's offset from the RPA was about 60% greater in Ga₂O₃ than in In-rich films, and HSE06's 35% (from seven and eight levels), so both probably understate a fall in levels with Ga. Shallow forms may ionise in a larger cell, and are commonest in films with little Ga. We found no measured thermodynamic level or formation energy of this defect in an amorphous film, so those and their trends with composition are unchecked. r²SCAN and HSE06 make H a shallow donor in crystalline ZnO, In₂O₃ and β-Ga₂O₃, as H or muonium is observed to be, while DD-PBE0 and HISS put its (+1/−1) level 0.3 eV under β-Ga₂O₃'s conduction edge. In dense amorphous InGaZnO₄ each method makes the lowest H⁺ stabler than the lowest H⁻ up to the conduction edge, in all eight cells, and in HSE06 no neutral atom was stable at any of 58 sites, as measured carriers and muons imply. A hydroxyl beside two trapped electrons, which was searched after that check, is stabler than the cell's lowest H⁺ at the edge in one of them in DD-PBE0 and HISS, and in none in r²SCAN or HSE06. With no bar set, H⁻'s filled level there (at the 50 or so sites where it stood out from the valence band) was on average 27% shallower in HSE06 than a measured state that grows with H but may be OH's, and 3 to 6% deeper in HISS and DD-PBE0. Five of hydrogen's harmonic wavenumbers in crystalline ZnO and In₂O₃ were 5.3% from measured ones in r²SCAN (root mean square, with the stretches' anharmonicity taken out), which just misses our bar of 5%. HSE06's gap of amorphous InGaZnO₄ is 21% under measured ones, and DD-PBE0's and HISS's are 8 to 9% over."], "members": [{"member": "In:Ga:Zn = 1:0:5, cooled at 30 K/ps", "note": "Over 23 of 24 sites, with a standard error of about 0.04. At 15 of those 23 sites it rests on a form that is shallow in r²SCAN, with a filled level over the conduction edge or within 0.3 eV of it, and half or more of such forms ionised in a larger cell.", "r²SCAN": 1.0, "HSE06": 0.83, "DD-PBE0": 0.52, "HISS": 0.54, "HSE06, relaxed": 0.81}, {"member": "In:Ga:Zn = 0:1:5, cooled at 30 K/ps", "note": "Over 28 of 28 sites, with a standard error of about 0.04. At 4 of those 28 sites it rests on a form that is shallow in r²SCAN, with a filled level over the conduction edge or within 0.3 eV of it, and half or more of such forms ionised in a larger cell.", "r²SCAN": 0.66, "HSE06": 0.44, "DD-PBE0": 0.0, "HISS": 0.13, "HSE06, relaxed": 0.42}], "agreement": {"margin": 0.06, "all methods": {"on_each_member's_sign": {"agree": 1, "disagree": 0, "too_close_to_tell": 1}, "on_each_pair's_order": {"agree": 1, "disagree": 0}}, "HSE06 against r²SCAN": {"on_each_member's_sign": {"agree": 2, "disagree": 0}, "on_each_pair's_order": {"agree": 1, "disagree": 0}, "mean_difference": -0.195, "mean_absolute_difference_as_percent_of_the_mean_size": 23.5, "mean_absolute_difference_in_changes_between_members_as_percent_of_their_mean_size": 14.7}, "DD-PBE0 against r²SCAN": {"on_each_member's_sign": {"agree": 1, "disagree": 0, "too_close_to_tell": 1}, "on_each_pair's_order": {"agree": 1, "disagree": 0}, "mean_difference": -0.57, "mean_absolute_difference_as_percent_of_the_mean_size": 68.7, "mean_absolute_difference_in_changes_between_members_as_percent_of_their_mean_size": 52.9}, "HISS against r²SCAN": {"on_each_member's_sign": {"agree": 2, "disagree": 0}, "on_each_pair's_order": {"agree": 1, "disagree": 0}, "mean_difference": -0.495, "mean_absolute_difference_as_percent_of_the_mean_size": 59.6, "mean_absolute_difference_in_changes_between_members_as_percent_of_their_mean_size": 20.6}, "HSE06, relaxed against r²SCAN": {"on_each_member's_sign": {"agree": 2, "disagree": 0}, "on_each_pair's_order": {"agree": 1, "disagree": 0}, "mean_difference": -0.215, "mean_absolute_difference_as_percent_of_the_mean_size": 25.9, "mean_absolute_difference_in_changes_between_members_as_percent_of_their_mean_size": 14.7}}}, {"quantity": "the mean over sites of the formation energy at charge +1, in eV", "methods_and_checks": ["Plane-wave PAW DFT, in periodic amorphous cells of about 72 metal atoms that a learned potential quenched and r²SCAN relaxed. r²SCAN found the structures, and the hybrids are single points there. DD-PBE0 has 1/ε∞ of exact exchange, and HISS is a double range-separated hybrid. \"HSE06, relaxed\" is no single point, but has each structure converged again in HSE06. At each charge DFT relaxed starting structures about the site, and for a full shell that stayed there a learned potential proposed more. The lowest form at the site was taken, which needn't be the lowest in the cell. Where hops were searched, it then settled, step by step, into any lower minimum that it reaches with its electrons kept, either over less than 0.2 eV or, if that minimum is no hop away, by a way no higher than its lowest hop. Values are for the settled form unless they say otherwise. H was searched throughout one sphere, of radius 3.5 Å about an O, so its forms lie at different places. At +1 it's a hydroxyl. At −1 it was searched as H⁻ on metal, and separately as a hydroxyl beside two electrons that metals trap within 4.2 Å of the H, and a level takes the lower of those in each method unless it says otherwise. That second search mostly began by drawing two metals together as the O between them made way. It had no learned potential, hops or settling, so how fast its form arises is unknown, and charge 0 wasn't started from it. A formation energy has the Fermi level at the conduction edge, counts O from ½O₂ and H from ½H₂ at rest, and has Kumagai and Oba's correction for a charge's images. A level (q/q′) is the Fermi level at which those charges tie. Levels are counted from the same method's conduction edge in the perfect cell, with its atoms at rest, so a negative one is in the gap and a positive one in the band. A site that has no such form, as one that traps nothing, has no value. Two sites of a cell that give the same values, as where they lead to one form, count once. The methods share their sites, so they can agree on a difference that is only the sites' scatter, and the margin is only about one standard error of a difference. From each method's conduction edge, 29 levels lay on average 0.57 eV higher in r²SCAN than in the RPA with G₀W₀'s edge, and 0.40 higher in HSE06 (19 and 14% of G₀W₀'s gap). DD-PBE0's and HISS's differed from the RPA's by 2 and 5% of it (root mean squares), though their gaps are 17% wider. In a larger sample r²SCAN's offset from the RPA was about 60% greater in Ga₂O₃ than in In-rich films, and HSE06's 35% (from seven and eight levels), so both probably understate a fall in levels with Ga. Shallow forms may ionise in a larger cell, and are commonest in films with little Ga. We found no measured thermodynamic level or formation energy of this defect in an amorphous film, so those and their trends with composition are unchecked. r²SCAN and HSE06 make H a shallow donor in crystalline ZnO, In₂O₃ and β-Ga₂O₃, as H or muonium is observed to be, while DD-PBE0 and HISS put its (+1/−1) level 0.3 eV under β-Ga₂O₃'s conduction edge. In dense amorphous InGaZnO₄ each method makes the lowest H⁺ stabler than the lowest H⁻ up to the conduction edge, in all eight cells, and in HSE06 no neutral atom was stable at any of 58 sites, as measured carriers and muons imply. A hydroxyl beside two trapped electrons, which was searched after that check, is stabler than the cell's lowest H⁺ at the edge in one of them in DD-PBE0 and HISS, and in none in r²SCAN or HSE06. With no bar set, H⁻'s filled level there (at the 50 or so sites where it stood out from the valence band) was on average 27% shallower in HSE06 than a measured state that grows with H but may be OH's, and 3 to 6% deeper in HISS and DD-PBE0. Five of hydrogen's harmonic wavenumbers in crystalline ZnO and In₂O₃ were 5.3% from measured ones in r²SCAN (root mean square, with the stretches' anharmonicity taken out), which just misses our bar of 5%. HSE06's gap of amorphous InGaZnO₄ is 21% under measured ones, and DD-PBE0's and HISS's are 8 to 9% over."], "members": [{"member": "In:Ga:Zn = 1:0:5, cooled at 30 K/ps", "note": "Over 24 of 24 sites, with a standard error of about 0.04.", "r²SCAN": -1.06, "HSE06": -0.91, "DD-PBE0": -0.6, "HISS": -0.65, "HSE06, relaxed": -0.89}, {"member": "In:Ga:Zn = 0:1:5, cooled at 30 K/ps", "note": "Over 28 of 28 sites, with a standard error of about 0.05.", "r²SCAN": -0.74, "HSE06": -0.5, "DD-PBE0": -0.06, "HISS": -0.19, "HSE06, relaxed": -0.48}], "agreement": {"margin": 0.08, "all methods": {"on_each_member's_sign": {"agree": 1, "disagree": 0, "too_close_to_tell": 1}, "on_each_pair's_order": {"agree": 1, "disagree": 0}}, "HSE06 against r²SCAN": {"on_each_member's_sign": {"agree": 2, "disagree": 0}, "on_each_pair's_order": {"agree": 1, "disagree": 0}, "mean_difference": 0.195, "mean_absolute_difference_as_percent_of_the_mean_size": 21.7, "mean_absolute_difference_in_changes_between_members_as_percent_of_their_mean_size": 28.1}, "DD-PBE0 against r²SCAN": {"on_each_member's_sign": {"agree": 1, "disagree": 0, "too_close_to_tell": 1}, "on_each_pair's_order": {"agree": 1, "disagree": 0}, "mean_difference": 0.57, "mean_absolute_difference_as_percent_of_the_mean_size": 63.3, "mean_absolute_difference_in_changes_between_members_as_percent_of_their_mean_size": 68.7}, "HISS against r²SCAN": {"on_each_member's_sign": {"agree": 2, "disagree": 0}, "on_each_pair's_order": {"agree": 1, "disagree": 0}, "mean_difference": 0.48, "mean_absolute_difference_as_percent_of_the_mean_size": 53.3, "mean_absolute_difference_in_changes_between_members_as_percent_of_their_mean_size": 43.8}, "HSE06, relaxed against r²SCAN": {"on_each_member's_sign": {"agree": 2, "disagree": 0}, "on_each_pair's_order": {"agree": 1, "disagree": 0}, "mean_difference": 0.215, "mean_absolute_difference_as_percent_of_the_mean_size": 23.9, "mean_absolute_difference_in_changes_between_members_as_percent_of_their_mean_size": 28.1}}}, {"quantity": "the mean over sites of the formation energy at charge −1, in eV", "methods_and_checks": ["Plane-wave PAW DFT, in periodic amorphous cells of about 72 metal atoms that a learned potential quenched and r²SCAN relaxed. r²SCAN found the structures, and the hybrids are single points there. DD-PBE0 has 1/ε∞ of exact exchange, and HISS is a double range-separated hybrid. \"HSE06, relaxed\" is no single point, but has each structure converged again in HSE06. At each charge DFT relaxed starting structures about the site, and for a full shell that stayed there a learned potential proposed more. The lowest form at the site was taken, which needn't be the lowest in the cell. Where hops were searched, it then settled, step by step, into any lower minimum that it reaches with its electrons kept, either over less than 0.2 eV or, if that minimum is no hop away, by a way no higher than its lowest hop. Values are for the settled form unless they say otherwise. H was searched throughout one sphere, of radius 3.5 Å about an O, so its forms lie at different places. At +1 it's a hydroxyl. At −1 it was searched as H⁻ on metal, and separately as a hydroxyl beside two electrons that metals trap within 4.2 Å of the H, and a level takes the lower of those in each method unless it says otherwise. That second search mostly began by drawing two metals together as the O between them made way. It had no learned potential, hops or settling, so how fast its form arises is unknown, and charge 0 wasn't started from it. A formation energy has the Fermi level at the conduction edge, counts O from ½O₂ and H from ½H₂ at rest, and has Kumagai and Oba's correction for a charge's images. A level (q/q′) is the Fermi level at which those charges tie. Levels are counted from the same method's conduction edge in the perfect cell, with its atoms at rest, so a negative one is in the gap and a positive one in the band. A site that has no such form, as one that traps nothing, has no value. Two sites of a cell that give the same values, as where they lead to one form, count once. The methods share their sites, so they can agree on a difference that is only the sites' scatter, and the margin is only about one standard error of a difference. From each method's conduction edge, 29 levels lay on average 0.57 eV higher in r²SCAN than in the RPA with G₀W₀'s edge, and 0.40 higher in HSE06 (19 and 14% of G₀W₀'s gap). DD-PBE0's and HISS's differed from the RPA's by 2 and 5% of it (root mean squares), though their gaps are 17% wider. In a larger sample r²SCAN's offset from the RPA was about 60% greater in Ga₂O₃ than in In-rich films, and HSE06's 35% (from seven and eight levels), so both probably understate a fall in levels with Ga. Shallow forms may ionise in a larger cell, and are commonest in films with little Ga. We found no measured thermodynamic level or formation energy of this defect in an amorphous film, so those and their trends with composition are unchecked. r²SCAN and HSE06 make H a shallow donor in crystalline ZnO, In₂O₃ and β-Ga₂O₃, as H or muonium is observed to be, while DD-PBE0 and HISS put its (+1/−1) level 0.3 eV under β-Ga₂O₃'s conduction edge. In dense amorphous InGaZnO₄ each method makes the lowest H⁺ stabler than the lowest H⁻ up to the conduction edge, in all eight cells, and in HSE06 no neutral atom was stable at any of 58 sites, as measured carriers and muons imply. A hydroxyl beside two trapped electrons, which was searched after that check, is stabler than the cell's lowest H⁺ at the edge in one of them in DD-PBE0 and HISS, and in none in r²SCAN or HSE06. With no bar set, H⁻'s filled level there (at the 50 or so sites where it stood out from the valence band) was on average 27% shallower in HSE06 than a measured state that grows with H but may be OH's, and 3 to 6% deeper in HISS and DD-PBE0. Five of hydrogen's harmonic wavenumbers in crystalline ZnO and In₂O₃ were 5.3% from measured ones in r²SCAN (root mean square, with the stretches' anharmonicity taken out), which just misses our bar of 5%. HSE06's gap of amorphous InGaZnO₄ is 21% under measured ones, and DD-PBE0's and HISS's are 8 to 9% over."], "members": [{"member": "In:Ga:Zn = 1:0:5, cooled at 30 K/ps", "note": "Over 23 of 24 sites, with a standard error of about 0.07. At 15 of those 23 sites it rests on a form that is shallow in r²SCAN, with a filled level over the conduction edge or within 0.3 eV of it, and half or more of such forms ionised in a larger cell.", "r²SCAN": 0.94, "HSE06": 0.75, "DD-PBE0": 0.44, "HISS": 0.42, "HSE06, relaxed": 0.73}, {"member": "In:Ga:Zn = 0:1:5, cooled at 30 K/ps", "note": "Over 27 of 28 sites, with a standard error of about 0.06. At 4 of those 27 sites it rests on a form that is shallow in r²SCAN, with a filled level over the conduction edge or within 0.3 eV of it, and half or more of such forms ionised in a larger cell.", "r²SCAN": 0.59, "HSE06": 0.39, "DD-PBE0": -0.04, "HISS": 0.09, "HSE06, relaxed": 0.38}], "agreement": {"margin": 0.1, "all methods": {"on_each_member's_sign": {"agree": 1, "disagree": 0, "too_close_to_tell": 1}, "on_each_pair's_order": {"agree": 1, "disagree": 0}}, "HSE06 against r²SCAN": {"on_each_member's_sign": {"agree": 2, "disagree": 0}, "on_each_pair's_order": {"agree": 1, "disagree": 0}, "mean_difference": -0.195, "mean_absolute_difference_as_percent_of_the_mean_size": 25.5, "mean_absolute_difference_in_changes_between_members_as_percent_of_their_mean_size": 2.9}, "DD-PBE0 against r²SCAN": {"on_each_member's_sign": {"agree": 1, "disagree": 0, "too_close_to_tell": 1}, "on_each_pair's_order": {"agree": 1, "disagree": 0}, "mean_difference": -0.565, "mean_absolute_difference_as_percent_of_the_mean_size": 73.9, "mean_absolute_difference_in_changes_between_members_as_percent_of_their_mean_size": 37.1}, "HISS against r²SCAN": {"on_each_member's_sign": {"agree": 1, "disagree": 0, "too_close_to_tell": 1}, "on_each_pair's_order": {"agree": 1, "disagree": 0}, "mean_difference": -0.51, "mean_absolute_difference_as_percent_of_the_mean_size": 66.7, "mean_absolute_difference_in_changes_between_members_as_percent_of_their_mean_size": 5.7}, "HSE06, relaxed against r²SCAN": {"on_each_member's_sign": {"agree": 2, "disagree": 0}, "on_each_pair's_order": {"agree": 1, "disagree": 0}, "mean_difference": -0.21, "mean_absolute_difference_as_percent_of_the_mean_size": 27.5, "mean_absolute_difference_in_changes_between_members_as_percent_of_their_mean_size": 0.0}}}, {"quantity": "the mean over sites of the highest filled Kohn–Sham level with over 8% on H, where that is near or over the valence edge, at charge −1, from the conduction edge, in eV", "methods_and_checks": ["Plane-wave PAW DFT, in periodic amorphous cells of about 72 metal atoms that a learned potential quenched and r²SCAN relaxed. r²SCAN found the structures, and the hybrids are single points there. DD-PBE0 has 1/ε∞ of exact exchange, and HISS is a double range-separated hybrid. \"HSE06, relaxed\" is no single point, but has each structure converged again in HSE06. At each charge DFT relaxed starting structures about the site, and for a full shell that stayed there a learned potential proposed more. The lowest form at the site was taken, which needn't be the lowest in the cell. Where hops were searched, it then settled, step by step, into any lower minimum that it reaches with its electrons kept, either over less than 0.2 eV or, if that minimum is no hop away, by a way no higher than its lowest hop. Values are for the settled form unless they say otherwise. H was searched throughout one sphere, of radius 3.5 Å about an O, so its forms lie at different places. At +1 it's a hydroxyl. At −1 it was searched as H⁻ on metal, and separately as a hydroxyl beside two electrons that metals trap within 4.2 Å of the H, and a level takes the lower of those in each method unless it says otherwise. That second search mostly began by drawing two metals together as the O between them made way. It had no learned potential, hops or settling, so how fast its form arises is unknown, and charge 0 wasn't started from it. A formation energy has the Fermi level at the conduction edge, counts O from ½O₂ and H from ½H₂ at rest, and has Kumagai and Oba's correction for a charge's images. A level (q/q′) is the Fermi level at which those charges tie. Levels are counted from the same method's conduction edge in the perfect cell, with its atoms at rest, so a negative one is in the gap and a positive one in the band. A site that has no such form, as one that traps nothing, has no value. Two sites of a cell that give the same values, as where they lead to one form, count once. The methods share their sites, so they can agree on a difference that is only the sites' scatter, and the margin is only about one standard error of a difference. From each method's conduction edge, 29 levels lay on average 0.57 eV higher in r²SCAN than in the RPA with G₀W₀'s edge, and 0.40 higher in HSE06 (19 and 14% of G₀W₀'s gap). DD-PBE0's and HISS's differed from the RPA's by 2 and 5% of it (root mean squares), though their gaps are 17% wider. In a larger sample r²SCAN's offset from the RPA was about 60% greater in Ga₂O₃ than in In-rich films, and HSE06's 35% (from seven and eight levels), so both probably understate a fall in levels with Ga. Shallow forms may ionise in a larger cell, and are commonest in films with little Ga. We found no measured thermodynamic level or formation energy of this defect in an amorphous film, so those and their trends with composition are unchecked. r²SCAN and HSE06 make H a shallow donor in crystalline ZnO, In₂O₃ and β-Ga₂O₃, as H or muonium is observed to be, while DD-PBE0 and HISS put its (+1/−1) level 0.3 eV under β-Ga₂O₃'s conduction edge. In dense amorphous InGaZnO₄ each method makes the lowest H⁺ stabler than the lowest H⁻ up to the conduction edge, in all eight cells, and in HSE06 no neutral atom was stable at any of 58 sites, as measured carriers and muons imply. A hydroxyl beside two trapped electrons, which was searched after that check, is stabler than the cell's lowest H⁺ at the edge in one of them in DD-PBE0 and HISS, and in none in r²SCAN or HSE06. With no bar set, H⁻'s filled level there (at the 50 or so sites where it stood out from the valence band) was on average 27% shallower in HSE06 than a measured state that grows with H but may be OH's, and 3 to 6% deeper in HISS and DD-PBE0. Five of hydrogen's harmonic wavenumbers in crystalline ZnO and In₂O₃ were 5.3% from measured ones in r²SCAN (root mean square, with the stretches' anharmonicity taken out), which just misses our bar of 5%. HSE06's gap of amorphous InGaZnO₄ is 21% under measured ones, and DD-PBE0's and HISS's are 8 to 9% over."], "members": [{"member": "In:Ga:Zn = 1:0:5, cooled at 30 K/ps", "note": "Over 18 of 24 sites, with a standard error of about 0.05. It leaves out any site whose level is buried in the valence band in one of these methods, and so may be too shallow.", "HSE06": -1.64, "DD-PBE0": -2.35, "HISS": -2.45, "HSE06, relaxed": -1.67}, {"member": "In:Ga:Zn = 0:1:5, cooled at 30 K/ps", "note": "Over 17 of 28 sites, with a standard error of about 0.06. It leaves out any site whose level is buried in the valence band in one of these methods, and so may be too shallow.", "HSE06": -2.06, "DD-PBE0": -3.1, "HISS": -2.85, "HSE06, relaxed": -2.06}], "agreement": {"margin": 0.08, "all methods": {"on_each_member's_sign": {"agree": 2, "disagree": 0}, "on_each_pair's_order": {"agree": 1, "disagree": 0}}, "DD-PBE0 against HSE06": {"on_each_member's_sign": {"agree": 2, "disagree": 0}, "on_each_pair's_order": {"agree": 1, "disagree": 0}, "mean_difference": -0.875, "mean_absolute_difference_as_percent_of_the_mean_size": 47.3, "mean_absolute_difference_in_changes_between_members_as_percent_of_their_mean_size": 78.6}, "HISS against HSE06": {"on_each_member's_sign": {"agree": 2, "disagree": 0}, "on_each_pair's_order": {"agree": 1, "disagree": 0}, "mean_difference": -0.8, "mean_absolute_difference_as_percent_of_the_mean_size": 43.2, "mean_absolute_difference_in_changes_between_members_as_percent_of_their_mean_size": 4.8}, "HSE06, relaxed against HSE06": {"on_each_member's_sign": {"agree": 2, "disagree": 0}, "on_each_pair's_order": {"agree": 1, "disagree": 0}, "mean_difference": -0.015, "mean_absolute_difference_as_percent_of_the_mean_size": 0.8, "mean_absolute_difference_in_changes_between_members_as_percent_of_their_mean_size": 7.1}}}, {"quantity": "the mean over sites of the trapped electrons' Kohn–Sham level, where it's the highest filled one, at charge −1, from the conduction edge, in eV", "methods_and_checks": ["Plane-wave PAW DFT, in periodic amorphous cells of about 72 metal atoms that a learned potential quenched and r²SCAN relaxed. r²SCAN found the structures, and the hybrids are single points there. DD-PBE0 has 1/ε∞ of exact exchange, and HISS is a double range-separated hybrid. \"HSE06, relaxed\" is no single point, but has each structure converged again in HSE06. At each charge DFT relaxed starting structures about the site, and for a full shell that stayed there a learned potential proposed more. The lowest form at the site was taken, which needn't be the lowest in the cell. Where hops were searched, it then settled, step by step, into any lower minimum that it reaches with its electrons kept, either over less than 0.2 eV or, if that minimum is no hop away, by a way no higher than its lowest hop. Values are for the settled form unless they say otherwise. H was searched throughout one sphere, of radius 3.5 Å about an O, so its forms lie at different places. At +1 it's a hydroxyl. At −1 it was searched as H⁻ on metal, and separately as a hydroxyl beside two electrons that metals trap within 4.2 Å of the H, and a level takes the lower of those in each method unless it says otherwise. That second search mostly began by drawing two metals together as the O between them made way. It had no learned potential, hops or settling, so how fast its form arises is unknown, and charge 0 wasn't started from it. A formation energy has the Fermi level at the conduction edge, counts O from ½O₂ and H from ½H₂ at rest, and has Kumagai and Oba's correction for a charge's images. A level (q/q′) is the Fermi level at which those charges tie. Levels are counted from the same method's conduction edge in the perfect cell, with its atoms at rest, so a negative one is in the gap and a positive one in the band. A site that has no such form, as one that traps nothing, has no value. Two sites of a cell that give the same values, as where they lead to one form, count once. The methods share their sites, so they can agree on a difference that is only the sites' scatter, and the margin is only about one standard error of a difference. From each method's conduction edge, 29 levels lay on average 0.57 eV higher in r²SCAN than in the RPA with G₀W₀'s edge, and 0.40 higher in HSE06 (19 and 14% of G₀W₀'s gap). DD-PBE0's and HISS's differed from the RPA's by 2 and 5% of it (root mean squares), though their gaps are 17% wider. In a larger sample r²SCAN's offset from the RPA was about 60% greater in Ga₂O₃ than in In-rich films, and HSE06's 35% (from seven and eight levels), so both probably understate a fall in levels with Ga. Shallow forms may ionise in a larger cell, and are commonest in films with little Ga. We found no measured thermodynamic level or formation energy of this defect in an amorphous film, so those and their trends with composition are unchecked. r²SCAN and HSE06 make H a shallow donor in crystalline ZnO, In₂O₃ and β-Ga₂O₃, as H or muonium is observed to be, while DD-PBE0 and HISS put its (+1/−1) level 0.3 eV under β-Ga₂O₃'s conduction edge. In dense amorphous InGaZnO₄ each method makes the lowest H⁺ stabler than the lowest H⁻ up to the conduction edge, in all eight cells, and in HSE06 no neutral atom was stable at any of 58 sites, as measured carriers and muons imply. A hydroxyl beside two trapped electrons, which was searched after that check, is stabler than the cell's lowest H⁺ at the edge in one of them in DD-PBE0 and HISS, and in none in r²SCAN or HSE06. With no bar set, H⁻'s filled level there (at the 50 or so sites where it stood out from the valence band) was on average 27% shallower in HSE06 than a measured state that grows with H but may be OH's, and 3 to 6% deeper in HISS and DD-PBE0. Five of hydrogen's harmonic wavenumbers in crystalline ZnO and In₂O₃ were 5.3% from measured ones in r²SCAN (root mean square, with the stretches' anharmonicity taken out), which just misses our bar of 5%. HSE06's gap of amorphous InGaZnO₄ is 21% under measured ones, and DD-PBE0's and HISS's are 8 to 9% over."], "members": [{"member": "In:Ga:Zn = 1:0:5, cooled at 30 K/ps", "note": "Over 24 of 24 sites, with a standard error of about 0.07. It leaves out any site whose level is buried in the valence band in one of these methods, and so may be too shallow. At 21 of those 24 sites it rests on a form that is shallow in r²SCAN, with a filled level over the conduction edge or within 0.3 eV of it, and half or more of such forms ionised in a larger cell.", "r²SCAN": 0.01, "HSE06": -0.56, "DD-PBE0": -1.22, "HISS": -1.01, "HSE06, relaxed": -0.64}, {"member": "In:Ga:Zn = 0:1:5, cooled at 30 K/ps", "note": "Over 28 of 28 sites, with a standard error of about 0.08. It leaves out any site whose level is buried in the valence band in one of these methods, and so may be too shallow. At 11 of those 28 sites it rests on a form that is shallow in r²SCAN, with a filled level over the conduction edge or within 0.3 eV of it, and half or more of such forms ionised in a larger cell.", "r²SCAN": -0.41, "HSE06": -1.08, "DD-PBE0": -2.02, "HISS": -1.59, "HSE06, relaxed": -1.1}], "agreement": {"margin": 0.11, "all methods": {"on_each_member's_sign": {"agree": 1, "disagree": 0, "too_close_to_tell": 1}, "on_each_pair's_order": {"agree": 1, "disagree": 0}}, "HSE06 against r²SCAN": {"on_each_member's_sign": {"agree": 1, "disagree": 0, "too_close_to_tell": 1}, "on_each_pair's_order": {"agree": 1, "disagree": 0}, "mean_difference": -0.62, "mean_absolute_difference_as_percent_of_the_mean_size": 295.2, "mean_absolute_difference_in_changes_between_members_as_percent_of_their_mean_size": 23.8}, "DD-PBE0 against r²SCAN": {"on_each_member's_sign": {"agree": 1, "disagree": 0, "too_close_to_tell": 1}, "on_each_pair's_order": {"agree": 1, "disagree": 0}, "mean_difference": -1.42, "mean_absolute_difference_as_percent_of_the_mean_size": 676.2, "mean_absolute_difference_in_changes_between_members_as_percent_of_their_mean_size": 90.5}, "HISS against r²SCAN": {"on_each_member's_sign": {"agree": 1, "disagree": 0, "too_close_to_tell": 1}, "on_each_pair's_order": {"agree": 1, "disagree": 0}, "mean_difference": -1.1, "mean_absolute_difference_as_percent_of_the_mean_size": 523.8, "mean_absolute_difference_in_changes_between_members_as_percent_of_their_mean_size": 38.1}, "HSE06, relaxed against r²SCAN": {"on_each_member's_sign": {"agree": 1, "disagree": 0, "too_close_to_tell": 1}, "on_each_pair's_order": {"agree": 1, "disagree": 0}, "mean_difference": -0.67, "mean_absolute_difference_as_percent_of_the_mean_size": 319.0, "mean_absolute_difference_in_changes_between_members_as_percent_of_their_mean_size": 9.5}}}, {"quantity": "the mean over sites of the level (+1/−1) from the conduction edge with H⁻ alone at −1, in eV", "methods_and_checks": ["Plane-wave PAW DFT, in periodic amorphous cells of about 72 metal atoms that a learned potential quenched and r²SCAN relaxed. r²SCAN found the structures, and the hybrids are single points there. DD-PBE0 has 1/ε∞ of exact exchange, and HISS is a double range-separated hybrid. \"HSE06, relaxed\" is no single point, but has each structure converged again in HSE06. At each charge DFT relaxed starting structures about the site, and for a full shell that stayed there a learned potential proposed more. The lowest form at the site was taken, which needn't be the lowest in the cell. Where hops were searched, it then settled, step by step, into any lower minimum that it reaches with its electrons kept, either over less than 0.2 eV or, if that minimum is no hop away, by a way no higher than its lowest hop. Values are for the settled form unless they say otherwise. H was searched throughout one sphere, of radius 3.5 Å about an O, so its forms lie at different places. At +1 it's a hydroxyl. At −1 it was searched as H⁻ on metal, and separately as a hydroxyl beside two electrons that metals trap within 4.2 Å of the H, and a level takes the lower of those in each method unless it says otherwise. That second search mostly began by drawing two metals together as the O between them made way. It had no learned potential, hops or settling, so how fast its form arises is unknown, and charge 0 wasn't started from it. A formation energy has the Fermi level at the conduction edge, counts O from ½O₂ and H from ½H₂ at rest, and has Kumagai and Oba's correction for a charge's images. A level (q/q′) is the Fermi level at which those charges tie. Levels are counted from the same method's conduction edge in the perfect cell, with its atoms at rest, so a negative one is in the gap and a positive one in the band. A site that has no such form, as one that traps nothing, has no value. Two sites of a cell that give the same values, as where they lead to one form, count once. The methods share their sites, so they can agree on a difference that is only the sites' scatter, and the margin is only about one standard error of a difference. From each method's conduction edge, 29 levels lay on average 0.57 eV higher in r²SCAN than in the RPA with G₀W₀'s edge, and 0.40 higher in HSE06 (19 and 14% of G₀W₀'s gap). DD-PBE0's and HISS's differed from the RPA's by 2 and 5% of it (root mean squares), though their gaps are 17% wider. In a larger sample r²SCAN's offset from the RPA was about 60% greater in Ga₂O₃ than in In-rich films, and HSE06's 35% (from seven and eight levels), so both probably understate a fall in levels with Ga. Shallow forms may ionise in a larger cell, and are commonest in films with little Ga. We found no measured thermodynamic level or formation energy of this defect in an amorphous film, so those and their trends with composition are unchecked. r²SCAN and HSE06 make H a shallow donor in crystalline ZnO, In₂O₃ and β-Ga₂O₃, as H or muonium is observed to be, while DD-PBE0 and HISS put its (+1/−1) level 0.3 eV under β-Ga₂O₃'s conduction edge. In dense amorphous InGaZnO₄ each method makes the lowest H⁺ stabler than the lowest H⁻ up to the conduction edge, in all eight cells, and in HSE06 no neutral atom was stable at any of 58 sites, as measured carriers and muons imply. A hydroxyl beside two trapped electrons, which was searched after that check, is stabler than the cell's lowest H⁺ at the edge in one of them in DD-PBE0 and HISS, and in none in r²SCAN or HSE06. With no bar set, H⁻'s filled level there (at the 50 or so sites where it stood out from the valence band) was on average 27% shallower in HSE06 than a measured state that grows with H but may be OH's, and 3 to 6% deeper in HISS and DD-PBE0. Five of hydrogen's harmonic wavenumbers in crystalline ZnO and In₂O₃ were 5.3% from measured ones in r²SCAN (root mean square, with the stretches' anharmonicity taken out), which just misses our bar of 5%. HSE06's gap of amorphous InGaZnO₄ is 21% under measured ones, and DD-PBE0's and HISS's are 8 to 9% over."], "members": [{"member": "In:Ga:Zn = 1:0:5, cooled at 30 K/ps", "note": "Over 23 of 24 sites, with a standard error of about 0.05.", "r²SCAN": 1.15, "HSE06": 0.99, "DD-PBE0": 0.67, "HISS": 0.64, "HSE06, relaxed": 0.97}, {"member": "In:Ga:Zn = 0:1:5, cooled at 30 K/ps", "note": "Over 28 of 28 sites, with a standard error of about 0.04.", "r²SCAN": 0.74, "HSE06": 0.52, "DD-PBE0": 0.07, "HISS": 0.18, "HSE06, relaxed": 0.5}], "agreement": {"margin": 0.07, "all methods": {"on_each_member's_sign": {"agree": 1, "disagree": 0, "too_close_to_tell": 1}, "on_each_pair's_order": {"agree": 1, "disagree": 0}}, "HSE06 against r²SCAN": {"on_each_member's_sign": {"agree": 2, "disagree": 0}, "on_each_pair's_order": {"agree": 1, "disagree": 0}, "mean_difference": -0.19, "mean_absolute_difference_as_percent_of_the_mean_size": 20.1, "mean_absolute_difference_in_changes_between_members_as_percent_of_their_mean_size": 14.6}, "DD-PBE0 against r²SCAN": {"on_each_member's_sign": {"agree": 1, "disagree": 0, "too_close_to_tell": 1}, "on_each_pair's_order": {"agree": 1, "disagree": 0}, "mean_difference": -0.575, "mean_absolute_difference_as_percent_of_the_mean_size": 60.8, "mean_absolute_difference_in_changes_between_members_as_percent_of_their_mean_size": 46.3}, "HISS against r²SCAN": {"on_each_member's_sign": {"agree": 2, "disagree": 0}, "on_each_pair's_order": {"agree": 1, "disagree": 0}, "mean_difference": -0.535, "mean_absolute_difference_as_percent_of_the_mean_size": 56.6, "mean_absolute_difference_in_changes_between_members_as_percent_of_their_mean_size": 12.2}, "HSE06, relaxed against r²SCAN": {"on_each_member's_sign": {"agree": 2, "disagree": 0}, "on_each_pair's_order": {"agree": 1, "disagree": 0}, "mean_difference": -0.21, "mean_absolute_difference_as_percent_of_the_mean_size": 22.2, "mean_absolute_difference_in_changes_between_members_as_percent_of_their_mean_size": 14.6}}}, {"quantity": "the mean over sites of the formation energy at charge −1 with H⁻ alone, in eV", "methods_and_checks": ["Plane-wave PAW DFT, in periodic amorphous cells of about 72 metal atoms that a learned potential quenched and r²SCAN relaxed. r²SCAN found the structures, and the hybrids are single points there. DD-PBE0 has 1/ε∞ of exact exchange, and HISS is a double range-separated hybrid. \"HSE06, relaxed\" is no single point, but has each structure converged again in HSE06. At each charge DFT relaxed starting structures about the site, and for a full shell that stayed there a learned potential proposed more. The lowest form at the site was taken, which needn't be the lowest in the cell. Where hops were searched, it then settled, step by step, into any lower minimum that it reaches with its electrons kept, either over less than 0.2 eV or, if that minimum is no hop away, by a way no higher than its lowest hop. Values are for the settled form unless they say otherwise. H was searched throughout one sphere, of radius 3.5 Å about an O, so its forms lie at different places. At +1 it's a hydroxyl. At −1 it was searched as H⁻ on metal, and separately as a hydroxyl beside two electrons that metals trap within 4.2 Å of the H, and a level takes the lower of those in each method unless it says otherwise. That second search mostly began by drawing two metals together as the O between them made way. It had no learned potential, hops or settling, so how fast its form arises is unknown, and charge 0 wasn't started from it. A formation energy has the Fermi level at the conduction edge, counts O from ½O₂ and H from ½H₂ at rest, and has Kumagai and Oba's correction for a charge's images. A level (q/q′) is the Fermi level at which those charges tie. Levels are counted from the same method's conduction edge in the perfect cell, with its atoms at rest, so a negative one is in the gap and a positive one in the band. A site that has no such form, as one that traps nothing, has no value. Two sites of a cell that give the same values, as where they lead to one form, count once. The methods share their sites, so they can agree on a difference that is only the sites' scatter, and the margin is only about one standard error of a difference. From each method's conduction edge, 29 levels lay on average 0.57 eV higher in r²SCAN than in the RPA with G₀W₀'s edge, and 0.40 higher in HSE06 (19 and 14% of G₀W₀'s gap). DD-PBE0's and HISS's differed from the RPA's by 2 and 5% of it (root mean squares), though their gaps are 17% wider. In a larger sample r²SCAN's offset from the RPA was about 60% greater in Ga₂O₃ than in In-rich films, and HSE06's 35% (from seven and eight levels), so both probably understate a fall in levels with Ga. Shallow forms may ionise in a larger cell, and are commonest in films with little Ga. We found no measured thermodynamic level or formation energy of this defect in an amorphous film, so those and their trends with composition are unchecked. r²SCAN and HSE06 make H a shallow donor in crystalline ZnO, In₂O₃ and β-Ga₂O₃, as H or muonium is observed to be, while DD-PBE0 and HISS put its (+1/−1) level 0.3 eV under β-Ga₂O₃'s conduction edge. In dense amorphous InGaZnO₄ each method makes the lowest H⁺ stabler than the lowest H⁻ up to the conduction edge, in all eight cells, and in HSE06 no neutral atom was stable at any of 58 sites, as measured carriers and muons imply. A hydroxyl beside two trapped electrons, which was searched after that check, is stabler than the cell's lowest H⁺ at the edge in one of them in DD-PBE0 and HISS, and in none in r²SCAN or HSE06. With no bar set, H⁻'s filled level there (at the 50 or so sites where it stood out from the valence band) was on average 27% shallower in HSE06 than a measured state that grows with H but may be OH's, and 3 to 6% deeper in HISS and DD-PBE0. Five of hydrogen's harmonic wavenumbers in crystalline ZnO and In₂O₃ were 5.3% from measured ones in r²SCAN (root mean square, with the stretches' anharmonicity taken out), which just misses our bar of 5%. HSE06's gap of amorphous InGaZnO₄ is 21% under measured ones, and DD-PBE0's and HISS's are 8 to 9% over."], "members": [{"member": "In:Ga:Zn = 1:0:5, cooled at 30 K/ps", "note": "Over 22 of 24 sites, with a standard error of about 0.07.", "r²SCAN": 1.24, "HSE06": 1.08, "DD-PBE0": 0.76, "HISS": 0.64, "HSE06, relaxed": 1.06}, {"member": "In:Ga:Zn = 0:1:5, cooled at 30 K/ps", "note": "Over 27 of 28 sites, with a standard error of about 0.06.", "r²SCAN": 0.74, "HSE06": 0.55, "DD-PBE0": 0.09, "HISS": 0.17, "HSE06, relaxed": 0.54}], "agreement": {"margin": 0.1, "all methods": {"on_each_member's_sign": {"agree": 1, "disagree": 0, "too_close_to_tell": 1}, "on_each_pair's_order": {"agree": 1, "disagree": 0}}, "HSE06 against r²SCAN": {"on_each_member's_sign": {"agree": 2, "disagree": 0}, "on_each_pair's_order": {"agree": 1, "disagree": 0}, "mean_difference": -0.175, "mean_absolute_difference_as_percent_of_the_mean_size": 17.7, "mean_absolute_difference_in_changes_between_members_as_percent_of_their_mean_size": 6.0}, "DD-PBE0 against r²SCAN": {"on_each_member's_sign": {"agree": 1, "disagree": 0, "too_close_to_tell": 1}, "on_each_pair's_order": {"agree": 1, "disagree": 0}, "mean_difference": -0.565, "mean_absolute_difference_as_percent_of_the_mean_size": 57.1, "mean_absolute_difference_in_changes_between_members_as_percent_of_their_mean_size": 34.0}, "HISS against r²SCAN": {"on_each_member's_sign": {"agree": 2, "disagree": 0}, "on_each_pair's_order": {"agree": 1, "disagree": 0}, "mean_difference": -0.585, "mean_absolute_difference_as_percent_of_the_mean_size": 59.1, "mean_absolute_difference_in_changes_between_members_as_percent_of_their_mean_size": 6.0}, "HSE06, relaxed against r²SCAN": {"on_each_member's_sign": {"agree": 2, "disagree": 0}, "on_each_pair's_order": {"agree": 1, "disagree": 0}, "mean_difference": -0.19, "mean_absolute_difference_as_percent_of_the_mean_size": 19.2, "mean_absolute_difference_in_changes_between_members_as_percent_of_their_mean_size": 4.0}}}, {"quantity": "the mean over sites of the energy at charge −1 of the hydroxyl beside trapped electrons, over H⁻'s, in eV", "methods_and_checks": ["Plane-wave PAW DFT, in periodic amorphous cells of about 72 metal atoms that a learned potential quenched and r²SCAN relaxed. r²SCAN found the structures, and the hybrids are single points there. DD-PBE0 has 1/ε∞ of exact exchange, and HISS is a double range-separated hybrid. \"HSE06, relaxed\" is no single point, but has each structure converged again in HSE06. At each charge DFT relaxed starting structures about the site, and for a full shell that stayed there a learned potential proposed more. The lowest form at the site was taken, which needn't be the lowest in the cell. Where hops were searched, it then settled, step by step, into any lower minimum that it reaches with its electrons kept, either over less than 0.2 eV or, if that minimum is no hop away, by a way no higher than its lowest hop. Values are for the settled form unless they say otherwise. H was searched throughout one sphere, of radius 3.5 Å about an O, so its forms lie at different places. At +1 it's a hydroxyl. At −1 it was searched as H⁻ on metal, and separately as a hydroxyl beside two electrons that metals trap within 4.2 Å of the H, and a level takes the lower of those in each method unless it says otherwise. That second search mostly began by drawing two metals together as the O between them made way. It had no learned potential, hops or settling, so how fast its form arises is unknown, and charge 0 wasn't started from it. A formation energy has the Fermi level at the conduction edge, counts O from ½O₂ and H from ½H₂ at rest, and has Kumagai and Oba's correction for a charge's images. A level (q/q′) is the Fermi level at which those charges tie. Levels are counted from the same method's conduction edge in the perfect cell, with its atoms at rest, so a negative one is in the gap and a positive one in the band. A site that has no such form, as one that traps nothing, has no value. Two sites of a cell that give the same values, as where they lead to one form, count once. The methods share their sites, so they can agree on a difference that is only the sites' scatter, and the margin is only about one standard error of a difference. From each method's conduction edge, 29 levels lay on average 0.57 eV higher in r²SCAN than in the RPA with G₀W₀'s edge, and 0.40 higher in HSE06 (19 and 14% of G₀W₀'s gap). DD-PBE0's and HISS's differed from the RPA's by 2 and 5% of it (root mean squares), though their gaps are 17% wider. In a larger sample r²SCAN's offset from the RPA was about 60% greater in Ga₂O₃ than in In-rich films, and HSE06's 35% (from seven and eight levels), so both probably understate a fall in levels with Ga. Shallow forms may ionise in a larger cell, and are commonest in films with little Ga. We found no measured thermodynamic level or formation energy of this defect in an amorphous film, so those and their trends with composition are unchecked. r²SCAN and HSE06 make H a shallow donor in crystalline ZnO, In₂O₃ and β-Ga₂O₃, as H or muonium is observed to be, while DD-PBE0 and HISS put its (+1/−1) level 0.3 eV under β-Ga₂O₃'s conduction edge. In dense amorphous InGaZnO₄ each method makes the lowest H⁺ stabler than the lowest H⁻ up to the conduction edge, in all eight cells, and in HSE06 no neutral atom was stable at any of 58 sites, as measured carriers and muons imply. A hydroxyl beside two trapped electrons, which was searched after that check, is stabler than the cell's lowest H⁺ at the edge in one of them in DD-PBE0 and HISS, and in none in r²SCAN or HSE06. With no bar set, H⁻'s filled level there (at the 50 or so sites where it stood out from the valence band) was on average 27% shallower in HSE06 than a measured state that grows with H but may be OH's, and 3 to 6% deeper in HISS and DD-PBE0. Five of hydrogen's harmonic wavenumbers in crystalline ZnO and In₂O₃ were 5.3% from measured ones in r²SCAN (root mean square, with the stretches' anharmonicity taken out), which just misses our bar of 5%. HSE06's gap of amorphous InGaZnO₄ is 21% under measured ones, and DD-PBE0's and HISS's are 8 to 9% over."], "members": [{"member": "In:Ga:Zn = 1:0:5, cooled at 30 K/ps", "note": "Over 23 of 24 sites, with a standard error of about 0.09. At 20 of those 23 sites it rests on a form that is shallow in r²SCAN, with a filled level over the conduction edge or within 0.3 eV of it, and half or more of such forms ionised in a larger cell.", "r²SCAN": -0.2, "HSE06": -0.23, "DD-PBE0": -0.22, "HISS": -0.04, "HSE06, relaxed": -0.24}, {"member": "In:Ga:Zn = 0:1:5, cooled at 30 K/ps", "note": "Over 28 of 28 sites, with a standard error of about 0.06. At 11 of those 28 sites it rests on a form that is shallow in r²SCAN, with a filled level over the conduction edge or within 0.3 eV of it, and half or more of such forms ionised in a larger cell.", "r²SCAN": -0.08, "HSE06": -0.09, "DD-PBE0": -0.04, "HISS": 0.09, "HSE06, relaxed": -0.1}], "agreement": {"margin": 0.13, "all methods": {"on_each_member's_sign": {"agree": 0, "disagree": 0, "too_close_to_tell": 2}, "on_each_pair's_order": {"agree": 0, "disagree": 0, "too_close_to_tell": 1}}, "HSE06 against r²SCAN": {"on_each_member's_sign": {"agree": 1, "disagree": 0, "too_close_to_tell": 1}, "on_each_pair's_order": {"agree": 0, "disagree": 0, "too_close_to_tell": 1}, "mean_difference": -0.02, "mean_absolute_difference_as_percent_of_the_mean_size": 14.3, "mean_absolute_difference_in_changes_between_members_as_percent_of_their_mean_size": null}, "DD-PBE0 against r²SCAN": {"on_each_member's_sign": {"agree": 1, "disagree": 0, "too_close_to_tell": 1}, "on_each_pair's_order": {"agree": 0, "disagree": 0, "too_close_to_tell": 1}, "mean_difference": 0.01, "mean_absolute_difference_as_percent_of_the_mean_size": 21.4, "mean_absolute_difference_in_changes_between_members_as_percent_of_their_mean_size": null}, "HISS against r²SCAN": {"on_each_member's_sign": {"agree": 0, "disagree": 0, "too_close_to_tell": 2}, "on_each_pair's_order": {"agree": 0, "disagree": 0, "too_close_to_tell": 1}, "mean_difference": 0.165, "mean_absolute_difference_as_percent_of_the_mean_size": 117.9, "mean_absolute_difference_in_changes_between_members_as_percent_of_their_mean_size": null}, "HSE06, relaxed against r²SCAN": {"on_each_member's_sign": {"agree": 1, "disagree": 0, "too_close_to_tell": 1}, "on_each_pair's_order": {"agree": 0, "disagree": 0, "too_close_to_tell": 1}, "mean_difference": -0.03, "mean_absolute_difference_as_percent_of_the_mean_size": 21.4, "mean_absolute_difference_in_changes_between_members_as_percent_of_their_mean_size": null}}}, {"quantity": "the mean over sites of the barrier of the lowest hop found at charge +1 (the proton moves to another O), in eV", "methods_and_checks": ["Plane-wave PAW DFT, in periodic amorphous cells of about 72 metal atoms that a learned potential quenched and r²SCAN relaxed. r²SCAN found the structures, and the hybrids are single points there. DD-PBE0 has 1/ε∞ of exact exchange, and HISS is a double range-separated hybrid. \"HSE06, relaxed\" is no single point, but has each structure converged again in HSE06. At each charge DFT relaxed starting structures about the site, and for a full shell that stayed there a learned potential proposed more. The lowest form at the site was taken, which needn't be the lowest in the cell. Where hops were searched, it then settled, step by step, into any lower minimum that it reaches with its electrons kept, either over less than 0.2 eV or, if that minimum is no hop away, by a way no higher than its lowest hop. Values are for the settled form unless they say otherwise. H was searched throughout one sphere, of radius 3.5 Å about an O, so its forms lie at different places. At +1 it's a hydroxyl. At −1 it was searched as H⁻ on metal, and separately as a hydroxyl beside two electrons that metals trap within 4.2 Å of the H, and a level takes the lower of those in each method unless it says otherwise. That second search mostly began by drawing two metals together as the O between them made way. It had no learned potential, hops or settling, so how fast its form arises is unknown, and charge 0 wasn't started from it. A hop moves an O or H by over 1.5 Å to another site, or changes what an H is bonded to. It keeps any trapped electrons at every minimum and saddle on its way, and in r²SCAN has a barrier back of at least 0.15 eV. Its barrier is r²SCAN's highest saddle over the start, with no zero-point energy or correction for images. Where it has several, those within 0.1 eV of that one were tested too, and some lower ones, as where its prefactor is large. Its rate adds the waiting time over any of them that lengthens the wait by a quarter or more in some method. An untested one may still be the slowest. A rate is along that one way, and counts no time in any minimum but the start. A hop's end may fall further. A single hop may be undone, so these aren't the activation energies of diffusion. A hop is a site's lowest of its sort in r²SCAN, even where the defect would sooner ionise. A site has no value where none of that sort was converged, and may have none where its search suggests a lower one, so those that have one needn't be typical. Nor has it one in a method in which the hop is shallow, with a filled level at its start or a counted saddle over the conduction edge or within 0.3 eV of it. Two sites of a cell that give the same values, as where they lead to one form, count once. The methods share their sites, so they can agree on a difference that is only the sites' scatter, and the margin is only about one standard error of a difference. Against the RPA at the same structures, 36 barriers of defects with H were on average 12% lower in r²SCAN, and 7 to 8% in HSE06 and DD-PBE0, while HISS's scattered by 12%. For 24 of bare vacancies, the root mean square difference was 5% in HSE06 and DD-PBE0, 10% in r²SCAN and 14% in HISS. Converged again in cells eight times as large, in r²SCAN at the lower cutoff, 61 barriers moved by 0.10 eV (root mean square; 12% of their mean), and most where the defect rearranges the film widely. Nine more had saddles whose filled level lay over r²SCAN's conduction edge or within 0.3 eV of it, and at least four of those ionised. Even with their electrons kept at the defect, the nine fell by 25% on average (17% in HSE06 at those structures), and two by over 75%. We found no measurement of single hops in a film, or of H⁻'s, so only H⁺'s long-range diffusion was tested. For H⁺ in crystalline In₂O₃, HSE06's diffusivity at 450 °C was 6 times the measured one, within our bar of 30 times, but its activation energy was 44% (0.21 eV) too high, which misses our bar of 25%. In amorphous InGaZnO₄, HSE06's diffusivity (a geometric mean of eight cells) was off from four measured ones by a factor of 12 (from the logarithms' root mean square), within the bar of 30, being about 12 times too low at 100 °C and 19 times too high at 400. Its activation energy was 54% (0.44 eV) over the slope through those four, which misses the bar of 25%, and the other methods' were 46 to 68% over. The search was widened after the first comparison, in which HSE06 had a factor of 14 and 61%. The four are from one study, by way of a later paper's figure, of films rich in H whose ratio we took to be 1:1:1, and don't lie on one line: deuterium's slope up to 200 °C is 0.89 eV, and H's from 300 °C is 1.29. In crystalline ZnO, where we set no bar as measured slopes disagree, HSE06's diffusivity at 300 °C was about 85 times two measured ones, which traps may lower. Models of films' anneals and transistors' drift that were built on like calculations have missed their tests against measurements."], "members": [{"member": "In:Ga:Zn = 1:0:5, cooled at 30 K/ps", "note": "Over 19 of 24 sites, with a standard error of about 0.05.", "r²SCAN": 0.64, "HSE06": 0.67, "DD-PBE0": 0.68, "HISS": 0.73, "HSE06, relaxed": 0.67}, {"member": "In:Ga:Zn = 0:1:5, cooled at 30 K/ps", "note": "Over 25 of 28 sites, with a standard error of about 0.05.", "r²SCAN": 0.69, "HSE06": 0.72, "DD-PBE0": 0.74, "HISS": 0.79, "HSE06, relaxed": 0.72}], "agreement": {"margin": 0.08, "all methods": {"on_each_member's_sign": {"agree": 2, "disagree": 0}, "on_each_pair's_order": {"agree": 0, "disagree": 0, "too_close_to_tell": 1}}, "HSE06 against r²SCAN": {"on_each_member's_sign": {"agree": 2, "disagree": 0}, "on_each_pair's_order": {"agree": 0, "disagree": 0, "too_close_to_tell": 1}, "mean_difference": 0.03, "mean_absolute_difference_as_percent_of_the_mean_size": 4.5, "mean_absolute_difference_in_changes_between_members_as_percent_of_their_mean_size": null}, "DD-PBE0 against r²SCAN": {"on_each_member's_sign": {"agree": 2, "disagree": 0}, "on_each_pair's_order": {"agree": 0, "disagree": 0, "too_close_to_tell": 1}, "mean_difference": 0.045, "mean_absolute_difference_as_percent_of_the_mean_size": 6.8, "mean_absolute_difference_in_changes_between_members_as_percent_of_their_mean_size": null}, "HISS against r²SCAN": {"on_each_member's_sign": {"agree": 2, "disagree": 0}, "on_each_pair's_order": {"agree": 0, "disagree": 0, "too_close_to_tell": 1}, "mean_difference": 0.095, "mean_absolute_difference_as_percent_of_the_mean_size": 14.3, "mean_absolute_difference_in_changes_between_members_as_percent_of_their_mean_size": null}, "HSE06, relaxed against r²SCAN": {"on_each_member's_sign": {"agree": 2, "disagree": 0}, "on_each_pair's_order": {"agree": 0, "disagree": 0, "too_close_to_tell": 1}, "mean_difference": 0.03, "mean_absolute_difference_as_percent_of_the_mean_size": 4.5, "mean_absolute_difference_in_changes_between_members_as_percent_of_their_mean_size": null}}}, {"quantity": "the mean over sites of log10 of the rate per second of the lowest hop found at charge +1 (the proton moves to another O), at 400 °C", "methods_and_checks": ["Plane-wave PAW DFT, in periodic amorphous cells of about 72 metal atoms that a learned potential quenched and r²SCAN relaxed. r²SCAN found the structures, and the hybrids are single points there. DD-PBE0 has 1/ε∞ of exact exchange, and HISS is a double range-separated hybrid. \"HSE06, relaxed\" is no single point, but has each structure converged again in HSE06. At each charge DFT relaxed starting structures about the site, and for a full shell that stayed there a learned potential proposed more. The lowest form at the site was taken, which needn't be the lowest in the cell. Where hops were searched, it then settled, step by step, into any lower minimum that it reaches with its electrons kept, either over less than 0.2 eV or, if that minimum is no hop away, by a way no higher than its lowest hop. Values are for the settled form unless they say otherwise. H was searched throughout one sphere, of radius 3.5 Å about an O, so its forms lie at different places. At +1 it's a hydroxyl. At −1 it was searched as H⁻ on metal, and separately as a hydroxyl beside two electrons that metals trap within 4.2 Å of the H, and a level takes the lower of those in each method unless it says otherwise. That second search mostly began by drawing two metals together as the O between them made way. It had no learned potential, hops or settling, so how fast its form arises is unknown, and charge 0 wasn't started from it. A hop moves an O or H by over 1.5 Å to another site, or changes what an H is bonded to. It keeps any trapped electrons at every minimum and saddle on its way, and in r²SCAN has a barrier back of at least 0.15 eV. Its barrier is r²SCAN's highest saddle over the start, with no zero-point energy or correction for images. Where it has several, those within 0.1 eV of that one were tested too, and some lower ones, as where its prefactor is large. Its rate adds the waiting time over any of them that lengthens the wait by a quarter or more in some method. An untested one may still be the slowest. A rate is along that one way, and counts no time in any minimum but the start. A hop's end may fall further. A single hop may be undone, so these aren't the activation energies of diffusion. A hop is a site's lowest of its sort in r²SCAN, even where the defect would sooner ionise. A site has no value where none of that sort was converged, and may have none where its search suggests a lower one, so those that have one needn't be typical. Nor has it one in a method in which the hop is shallow, with a filled level at its start or a counted saddle over the conduction edge or within 0.3 eV of it. Rates are from harmonic transition-state theory with quantum modes and no thermal expansion, times Skodje and Truhlar's tunnelling factor for a parabolic barrier. A prefactor is one saddle's rate divided by exp(−barrier/kT), so it includes the zero-point energy, which the barrier leaves out. Every method's rate has r²SCAN's prefactor, in which any other mode within 15 cm⁻¹ of zero counts as 15. Two sites of a cell that give the same values, as where they lead to one form, count once. The methods share their sites, so they can agree on a difference that is only the sites' scatter, and the margin is only about one standard error of a difference. Against the RPA at the same structures, 36 barriers of defects with H were on average 12% lower in r²SCAN, and 7 to 8% in HSE06 and DD-PBE0, while HISS's scattered by 12%. For 24 of bare vacancies, the root mean square difference was 5% in HSE06 and DD-PBE0, 10% in r²SCAN and 14% in HISS. Converged again in cells eight times as large, in r²SCAN at the lower cutoff, 61 barriers moved by 0.10 eV (root mean square; 12% of their mean), and most where the defect rearranges the film widely. Nine more had saddles whose filled level lay over r²SCAN's conduction edge or within 0.3 eV of it, and at least four of those ionised. Even with their electrons kept at the defect, the nine fell by 25% on average (17% in HSE06 at those structures), and two by over 75%. We found no measurement of single hops in a film, or of H⁻'s, so only H⁺'s long-range diffusion was tested. For H⁺ in crystalline In₂O₃, HSE06's diffusivity at 450 °C was 6 times the measured one, within our bar of 30 times, but its activation energy was 44% (0.21 eV) too high, which misses our bar of 25%. In amorphous InGaZnO₄, HSE06's diffusivity (a geometric mean of eight cells) was off from four measured ones by a factor of 12 (from the logarithms' root mean square), within the bar of 30, being about 12 times too low at 100 °C and 19 times too high at 400. Its activation energy was 54% (0.44 eV) over the slope through those four, which misses the bar of 25%, and the other methods' were 46 to 68% over. The search was widened after the first comparison, in which HSE06 had a factor of 14 and 61%. The four are from one study, by way of a later paper's figure, of films rich in H whose ratio we took to be 1:1:1, and don't lie on one line: deuterium's slope up to 200 °C is 0.89 eV, and H's from 300 °C is 1.29. In crystalline ZnO, where we set no bar as measured slopes disagree, HSE06's diffusivity at 300 °C was about 85 times two measured ones, which traps may lower. Models of films' anneals and transistors' drift that were built on like calculations have missed their tests against measurements."], "members": [{"member": "In:Ga:Zn = 1:0:5, cooled at 30 K/ps", "note": "Over 19 of 24 sites, with a standard error of about 0.37.", "r²SCAN": 8.8, "HSE06": 8.6, "DD-PBE0": 8.6, "HISS": 8.3, "HSE06, relaxed": 8.6}, {"member": "In:Ga:Zn = 0:1:5, cooled at 30 K/ps", "note": "Over 25 of 28 sites, with a standard error of about 0.34.", "r²SCAN": 8.2, "HSE06": 8.0, "DD-PBE0": 7.9, "HISS": 7.5, "HSE06, relaxed": 8.0}], "agreement": {"margin": 0.52, "all methods": {"on_each_member's_sign": {"agree": 2, "disagree": 0}, "on_each_pair's_order": {"agree": 1, "disagree": 0}}, "HSE06 against r²SCAN": {"on_each_member's_sign": {"agree": 2, "disagree": 0}, "on_each_pair's_order": {"agree": 1, "disagree": 0}, "mean_difference": -0.2, "mean_absolute_difference_as_percent_of_the_mean_size": 2.4, "mean_absolute_difference_in_changes_between_members_as_percent_of_their_mean_size": 0.0}, "DD-PBE0 against r²SCAN": {"on_each_member's_sign": {"agree": 2, "disagree": 0}, "on_each_pair's_order": {"agree": 1, "disagree": 0}, "mean_difference": -0.25, "mean_absolute_difference_as_percent_of_the_mean_size": 2.9, "mean_absolute_difference_in_changes_between_members_as_percent_of_their_mean_size": 16.7}, "HISS against r²SCAN": {"on_each_member's_sign": {"agree": 2, "disagree": 0}, "on_each_pair's_order": {"agree": 1, "disagree": 0}, "mean_difference": -0.6, "mean_absolute_difference_as_percent_of_the_mean_size": 7.1, "mean_absolute_difference_in_changes_between_members_as_percent_of_their_mean_size": 33.3}, "HSE06, relaxed against r²SCAN": {"on_each_member's_sign": {"agree": 2, "disagree": 0}, "on_each_pair's_order": {"agree": 1, "disagree": 0}, "mean_difference": -0.2, "mean_absolute_difference_as_percent_of_the_mean_size": 2.4, "mean_absolute_difference_in_changes_between_members_as_percent_of_their_mean_size": 0.0}}}, {"quantity": "the mean over sites of the barrier of the lowest hop found at charge −1 (H moves among the metals), in eV", "methods_and_checks": ["Plane-wave PAW DFT, in periodic amorphous cells of about 72 metal atoms that a learned potential quenched and r²SCAN relaxed. r²SCAN found the structures, and the hybrids are single points there. DD-PBE0 has 1/ε∞ of exact exchange, and HISS is a double range-separated hybrid. \"HSE06, relaxed\" is no single point, but has each structure converged again in HSE06. At each charge DFT relaxed starting structures about the site, and for a full shell that stayed there a learned potential proposed more. The lowest form at the site was taken, which needn't be the lowest in the cell. Where hops were searched, it then settled, step by step, into any lower minimum that it reaches with its electrons kept, either over less than 0.2 eV or, if that minimum is no hop away, by a way no higher than its lowest hop. Values are for the settled form unless they say otherwise. H was searched throughout one sphere, of radius 3.5 Å about an O, so its forms lie at different places. At +1 it's a hydroxyl. At −1 it was searched as H⁻ on metal, and separately as a hydroxyl beside two electrons that metals trap within 4.2 Å of the H, and a level takes the lower of those in each method unless it says otherwise. That second search mostly began by drawing two metals together as the O between them made way. It had no learned potential, hops or settling, so how fast its form arises is unknown, and charge 0 wasn't started from it. A hop moves an O or H by over 1.5 Å to another site, or changes what an H is bonded to. It keeps any trapped electrons at every minimum and saddle on its way, and in r²SCAN has a barrier back of at least 0.15 eV. Its barrier is r²SCAN's highest saddle over the start, with no zero-point energy or correction for images. Where it has several, those within 0.1 eV of that one were tested too, and some lower ones, as where its prefactor is large. Its rate adds the waiting time over any of them that lengthens the wait by a quarter or more in some method. An untested one may still be the slowest. A rate is along that one way, and counts no time in any minimum but the start. A hop's end may fall further. A single hop may be undone, so these aren't the activation energies of diffusion. A hop is a site's lowest of its sort in r²SCAN, even where the defect would sooner ionise. A site has no value where none of that sort was converged, and may have none where its search suggests a lower one, so those that have one needn't be typical. Nor has it one in a method in which the hop is shallow, with a filled level at its start or a counted saddle over the conduction edge or within 0.3 eV of it. Two sites of a cell that give the same values, as where they lead to one form, count once. The methods share their sites, so they can agree on a difference that is only the sites' scatter, and the margin is only about one standard error of a difference. Against the RPA at the same structures, 36 barriers of defects with H were on average 12% lower in r²SCAN, and 7 to 8% in HSE06 and DD-PBE0, while HISS's scattered by 12%. For 24 of bare vacancies, the root mean square difference was 5% in HSE06 and DD-PBE0, 10% in r²SCAN and 14% in HISS. Converged again in cells eight times as large, in r²SCAN at the lower cutoff, 61 barriers moved by 0.10 eV (root mean square; 12% of their mean), and most where the defect rearranges the film widely. Nine more had saddles whose filled level lay over r²SCAN's conduction edge or within 0.3 eV of it, and at least four of those ionised. Even with their electrons kept at the defect, the nine fell by 25% on average (17% in HSE06 at those structures), and two by over 75%. We found no measurement of single hops in a film, or of H⁻'s, so only H⁺'s long-range diffusion was tested. For H⁺ in crystalline In₂O₃, HSE06's diffusivity at 450 °C was 6 times the measured one, within our bar of 30 times, but its activation energy was 44% (0.21 eV) too high, which misses our bar of 25%. In amorphous InGaZnO₄, HSE06's diffusivity (a geometric mean of eight cells) was off from four measured ones by a factor of 12 (from the logarithms' root mean square), within the bar of 30, being about 12 times too low at 100 °C and 19 times too high at 400. Its activation energy was 54% (0.44 eV) over the slope through those four, which misses the bar of 25%, and the other methods' were 46 to 68% over. The search was widened after the first comparison, in which HSE06 had a factor of 14 and 61%. The four are from one study, by way of a later paper's figure, of films rich in H whose ratio we took to be 1:1:1, and don't lie on one line: deuterium's slope up to 200 °C is 0.89 eV, and H's from 300 °C is 1.29. In crystalline ZnO, where we set no bar as measured slopes disagree, HSE06's diffusivity at 300 °C was about 85 times two measured ones, which traps may lower. Models of films' anneals and transistors' drift that were built on like calculations have missed their tests against measurements."], "members": [{"member": "In:Ga:Zn = 1:0:5, cooled at 30 K/ps", "note": "Over 21 of 24 sites, with a standard error of about 0.08. In r²SCAN the defect would probably ionise first at 7 of them, and the hop is shallow at 7 of them, where a larger cell would probably lower its barrier.", "HSE06": 0.95, "DD-PBE0": 0.95, "HISS": 1.04, "HSE06, relaxed": 0.95}, {"member": "In:Ga:Zn = 0:1:5, cooled at 30 K/ps", "note": "Over 26 of 28 sites, with a standard error of about 0.07.", "r²SCAN": 0.78, "HSE06": 0.82, "DD-PBE0": 0.83, "HISS": 0.89, "HSE06, relaxed": 0.82}], "agreement": {"margin": 0.11, "all methods": {"on_each_member's_sign": {"agree": 2, "disagree": 0}, "on_each_pair's_order": {"agree": 1, "disagree": 0}}, "DD-PBE0 against HSE06": {"on_each_member's_sign": {"agree": 2, "disagree": 0}, "on_each_pair's_order": {"agree": 1, "disagree": 0}, "mean_difference": 0.005, "mean_absolute_difference_as_percent_of_the_mean_size": 0.6, "mean_absolute_difference_in_changes_between_members_as_percent_of_their_mean_size": 7.7}, "HISS against HSE06": {"on_each_member's_sign": {"agree": 2, "disagree": 0}, "on_each_pair's_order": {"agree": 1, "disagree": 0}, "mean_difference": 0.08, "mean_absolute_difference_as_percent_of_the_mean_size": 9.0, "mean_absolute_difference_in_changes_between_members_as_percent_of_their_mean_size": 15.4}, "HSE06, relaxed against HSE06": {"on_each_member's_sign": {"agree": 2, "disagree": 0}, "on_each_pair's_order": {"agree": 1, "disagree": 0}, "mean_difference": 0.0, "mean_absolute_difference_as_percent_of_the_mean_size": 0.0, "mean_absolute_difference_in_changes_between_members_as_percent_of_their_mean_size": 0.0}}}, {"quantity": "the mean over sites of log10 of the rate per second of the lowest hop found at charge −1 (H moves among the metals), at 400 °C", "methods_and_checks": ["Plane-wave PAW DFT, in periodic amorphous cells of about 72 metal atoms that a learned potential quenched and r²SCAN relaxed. r²SCAN found the structures, and the hybrids are single points there. DD-PBE0 has 1/ε∞ of exact exchange, and HISS is a double range-separated hybrid. \"HSE06, relaxed\" is no single point, but has each structure converged again in HSE06. At each charge DFT relaxed starting structures about the site, and for a full shell that stayed there a learned potential proposed more. The lowest form at the site was taken, which needn't be the lowest in the cell. Where hops were searched, it then settled, step by step, into any lower minimum that it reaches with its electrons kept, either over less than 0.2 eV or, if that minimum is no hop away, by a way no higher than its lowest hop. Values are for the settled form unless they say otherwise. H was searched throughout one sphere, of radius 3.5 Å about an O, so its forms lie at different places. At +1 it's a hydroxyl. At −1 it was searched as H⁻ on metal, and separately as a hydroxyl beside two electrons that metals trap within 4.2 Å of the H, and a level takes the lower of those in each method unless it says otherwise. That second search mostly began by drawing two metals together as the O between them made way. It had no learned potential, hops or settling, so how fast its form arises is unknown, and charge 0 wasn't started from it. A hop moves an O or H by over 1.5 Å to another site, or changes what an H is bonded to. It keeps any trapped electrons at every minimum and saddle on its way, and in r²SCAN has a barrier back of at least 0.15 eV. Its barrier is r²SCAN's highest saddle over the start, with no zero-point energy or correction for images. Where it has several, those within 0.1 eV of that one were tested too, and some lower ones, as where its prefactor is large. Its rate adds the waiting time over any of them that lengthens the wait by a quarter or more in some method. An untested one may still be the slowest. A rate is along that one way, and counts no time in any minimum but the start. A hop's end may fall further. A single hop may be undone, so these aren't the activation energies of diffusion. A hop is a site's lowest of its sort in r²SCAN, even where the defect would sooner ionise. A site has no value where none of that sort was converged, and may have none where its search suggests a lower one, so those that have one needn't be typical. Nor has it one in a method in which the hop is shallow, with a filled level at its start or a counted saddle over the conduction edge or within 0.3 eV of it. Rates are from harmonic transition-state theory with quantum modes and no thermal expansion, times Skodje and Truhlar's tunnelling factor for a parabolic barrier. A prefactor is one saddle's rate divided by exp(−barrier/kT), so it includes the zero-point energy, which the barrier leaves out. Every method's rate has r²SCAN's prefactor, in which any other mode within 15 cm⁻¹ of zero counts as 15. Two sites of a cell that give the same values, as where they lead to one form, count once. The methods share their sites, so they can agree on a difference that is only the sites' scatter, and the margin is only about one standard error of a difference. Against the RPA at the same structures, 36 barriers of defects with H were on average 12% lower in r²SCAN, and 7 to 8% in HSE06 and DD-PBE0, while HISS's scattered by 12%. For 24 of bare vacancies, the root mean square difference was 5% in HSE06 and DD-PBE0, 10% in r²SCAN and 14% in HISS. Converged again in cells eight times as large, in r²SCAN at the lower cutoff, 61 barriers moved by 0.10 eV (root mean square; 12% of their mean), and most where the defect rearranges the film widely. Nine more had saddles whose filled level lay over r²SCAN's conduction edge or within 0.3 eV of it, and at least four of those ionised. Even with their electrons kept at the defect, the nine fell by 25% on average (17% in HSE06 at those structures), and two by over 75%. We found no measurement of single hops in a film, or of H⁻'s, so only H⁺'s long-range diffusion was tested. For H⁺ in crystalline In₂O₃, HSE06's diffusivity at 450 °C was 6 times the measured one, within our bar of 30 times, but its activation energy was 44% (0.21 eV) too high, which misses our bar of 25%. In amorphous InGaZnO₄, HSE06's diffusivity (a geometric mean of eight cells) was off from four measured ones by a factor of 12 (from the logarithms' root mean square), within the bar of 30, being about 12 times too low at 100 °C and 19 times too high at 400. Its activation energy was 54% (0.44 eV) over the slope through those four, which misses the bar of 25%, and the other methods' were 46 to 68% over. The search was widened after the first comparison, in which HSE06 had a factor of 14 and 61%. The four are from one study, by way of a later paper's figure, of films rich in H whose ratio we took to be 1:1:1, and don't lie on one line: deuterium's slope up to 200 °C is 0.89 eV, and H's from 300 °C is 1.29. In crystalline ZnO, where we set no bar as measured slopes disagree, HSE06's diffusivity at 300 °C was about 85 times two measured ones, which traps may lower. Models of films' anneals and transistors' drift that were built on like calculations have missed their tests against measurements."], "members": [{"member": "In:Ga:Zn = 1:0:5, cooled at 30 K/ps", "note": "Over 21 of 24 sites, with a standard error of about 0.62. In r²SCAN the defect would probably ionise first at 7 of them, and the hop is shallow at 7 of them, where a larger cell would probably lower its barrier.", "HSE06": 6.3, "DD-PBE0": 6.2, "HISS": 5.6, "HSE06, relaxed": 6.3}, {"member": "In:Ga:Zn = 0:1:5, cooled at 30 K/ps", "note": "Over 26 of 28 sites, with a standard error of about 0.44.", "r²SCAN": 7.4, "HSE06": 7.1, "DD-PBE0": 7.0, "HISS": 6.6, "HSE06, relaxed": 7.1}], "agreement": {"margin": 0.87, "all methods": {"on_each_member's_sign": {"agree": 2, "disagree": 0}, "on_each_pair's_order": {"agree": 0, "disagree": 0, "too_close_to_tell": 1}}, "DD-PBE0 against HSE06": {"on_each_member's_sign": {"agree": 2, "disagree": 0}, "on_each_pair's_order": {"agree": 0, "disagree": 0, "too_close_to_tell": 1}, "mean_difference": -0.1, "mean_absolute_difference_as_percent_of_the_mean_size": 1.5, "mean_absolute_difference_in_changes_between_members_as_percent_of_their_mean_size": null}, "HISS against HSE06": {"on_each_member's_sign": {"agree": 2, "disagree": 0}, "on_each_pair's_order": {"agree": 0, "disagree": 0, "too_close_to_tell": 1}, "mean_difference": -0.6, "mean_absolute_difference_as_percent_of_the_mean_size": 9.0, "mean_absolute_difference_in_changes_between_members_as_percent_of_their_mean_size": null}, "HSE06, relaxed against HSE06": {"on_each_member's_sign": {"agree": 2, "disagree": 0}, "on_each_pair's_order": {"agree": 0, "disagree": 0, "too_close_to_tell": 1}, "mean_difference": 0.0, "mean_absolute_difference_as_percent_of_the_mean_size": 0.0, "mean_absolute_difference_in_changes_between_members_as_percent_of_their_mean_size": null}}}, {"quantity": "the mean over sites of the barrier of the lowest hop found at charge −1 (from H on metal to a hydroxyl), in eV", "methods_and_checks": ["Plane-wave PAW DFT, in periodic amorphous cells of about 72 metal atoms that a learned potential quenched and r²SCAN relaxed. r²SCAN found the structures, and the hybrids are single points there. DD-PBE0 has 1/ε∞ of exact exchange, and HISS is a double range-separated hybrid. \"HSE06, relaxed\" is no single point, but has each structure converged again in HSE06. At each charge DFT relaxed starting structures about the site, and for a full shell that stayed there a learned potential proposed more. The lowest form at the site was taken, which needn't be the lowest in the cell. Where hops were searched, it then settled, step by step, into any lower minimum that it reaches with its electrons kept, either over less than 0.2 eV or, if that minimum is no hop away, by a way no higher than its lowest hop. Values are for the settled form unless they say otherwise. H was searched throughout one sphere, of radius 3.5 Å about an O, so its forms lie at different places. At +1 it's a hydroxyl. At −1 it was searched as H⁻ on metal, and separately as a hydroxyl beside two electrons that metals trap within 4.2 Å of the H, and a level takes the lower of those in each method unless it says otherwise. That second search mostly began by drawing two metals together as the O between them made way. It had no learned potential, hops or settling, so how fast its form arises is unknown, and charge 0 wasn't started from it. A hop moves an O or H by over 1.5 Å to another site, or changes what an H is bonded to. It keeps any trapped electrons at every minimum and saddle on its way, and in r²SCAN has a barrier back of at least 0.15 eV. Its barrier is r²SCAN's highest saddle over the start, with no zero-point energy or correction for images. Where it has several, those within 0.1 eV of that one were tested too, and some lower ones, as where its prefactor is large. Its rate adds the waiting time over any of them that lengthens the wait by a quarter or more in some method. An untested one may still be the slowest. A rate is along that one way, and counts no time in any minimum but the start. A hop's end may fall further. A single hop may be undone, so these aren't the activation energies of diffusion. A hop is a site's lowest of its sort in r²SCAN, even where the defect would sooner ionise. A site has no value where none of that sort was converged, and may have none where its search suggests a lower one, so those that have one needn't be typical. Nor has it one in a method in which the hop is shallow, with a filled level at its start or a counted saddle over the conduction edge or within 0.3 eV of it. Two sites of a cell that give the same values, as where they lead to one form, count once. The methods share their sites, so they can agree on a difference that is only the sites' scatter, and the margin is only about one standard error of a difference. Against the RPA at the same structures, 36 barriers of defects with H were on average 12% lower in r²SCAN, and 7 to 8% in HSE06 and DD-PBE0, while HISS's scattered by 12%. For 24 of bare vacancies, the root mean square difference was 5% in HSE06 and DD-PBE0, 10% in r²SCAN and 14% in HISS. Converged again in cells eight times as large, in r²SCAN at the lower cutoff, 61 barriers moved by 0.10 eV (root mean square; 12% of their mean), and most where the defect rearranges the film widely. Nine more had saddles whose filled level lay over r²SCAN's conduction edge or within 0.3 eV of it, and at least four of those ionised. Even with their electrons kept at the defect, the nine fell by 25% on average (17% in HSE06 at those structures), and two by over 75%. We found no measurement of single hops in a film, or of H⁻'s, so only H⁺'s long-range diffusion was tested. For H⁺ in crystalline In₂O₃, HSE06's diffusivity at 450 °C was 6 times the measured one, within our bar of 30 times, but its activation energy was 44% (0.21 eV) too high, which misses our bar of 25%. In amorphous InGaZnO₄, HSE06's diffusivity (a geometric mean of eight cells) was off from four measured ones by a factor of 12 (from the logarithms' root mean square), within the bar of 30, being about 12 times too low at 100 °C and 19 times too high at 400. Its activation energy was 54% (0.44 eV) over the slope through those four, which misses the bar of 25%, and the other methods' were 46 to 68% over. The search was widened after the first comparison, in which HSE06 had a factor of 14 and 61%. The four are from one study, by way of a later paper's figure, of films rich in H whose ratio we took to be 1:1:1, and don't lie on one line: deuterium's slope up to 200 °C is 0.89 eV, and H's from 300 °C is 1.29. In crystalline ZnO, where we set no bar as measured slopes disagree, HSE06's diffusivity at 300 °C was about 85 times two measured ones, which traps may lower. Models of films' anneals and transistors' drift that were built on like calculations have missed their tests against measurements."], "members": [{"member": "In:Ga:Zn = 1:0:5, cooled at 30 K/ps", "note": "Over 8 of 24 sites, with a standard error of about 0.08. In r²SCAN the hop is shallow at 8 of them, where a larger cell would probably lower its barrier.", "HSE06": 1.09, "DD-PBE0": 1.1, "HISS": 1.3, "HSE06, relaxed": 1.09}, {"member": "In:Ga:Zn = 0:1:5, cooled at 30 K/ps", "note": "Over 16 of 28 sites, with a standard error of about 0.06. In r²SCAN the hop is shallow at 9 of them, where a larger cell would probably lower its barrier.", "HSE06": 1.06, "DD-PBE0": 1.12, "HISS": 1.27, "HSE06, relaxed": 1.06}], "agreement": {"margin": 0.11, "all methods": {"on_each_member's_sign": {"agree": 2, "disagree": 0}, "on_each_pair's_order": {"agree": 0, "disagree": 0, "too_close_to_tell": 1}}, "DD-PBE0 against HSE06": {"on_each_member's_sign": {"agree": 2, "disagree": 0}, "on_each_pair's_order": {"agree": 0, "disagree": 0, "too_close_to_tell": 1}, "mean_difference": 0.035, "mean_absolute_difference_as_percent_of_the_mean_size": 3.3, "mean_absolute_difference_in_changes_between_members_as_percent_of_their_mean_size": null}, "HISS against HSE06": {"on_each_member's_sign": {"agree": 2, "disagree": 0}, "on_each_pair's_order": {"agree": 0, "disagree": 0, "too_close_to_tell": 1}, "mean_difference": 0.21, "mean_absolute_difference_as_percent_of_the_mean_size": 19.5, "mean_absolute_difference_in_changes_between_members_as_percent_of_their_mean_size": null}, "HSE06, relaxed against HSE06": {"on_each_member's_sign": {"agree": 2, "disagree": 0}, "on_each_pair's_order": {"agree": 0, "disagree": 0, "too_close_to_tell": 1}, "mean_difference": 0.0, "mean_absolute_difference_as_percent_of_the_mean_size": 0.0, "mean_absolute_difference_in_changes_between_members_as_percent_of_their_mean_size": null}}}, {"quantity": "the mean over sites of log10 of the rate per second of the lowest hop found at charge −1 (from H on metal to a hydroxyl), at 400 °C", "methods_and_checks": ["Plane-wave PAW DFT, in periodic amorphous cells of about 72 metal atoms that a learned potential quenched and r²SCAN relaxed. r²SCAN found the structures, and the hybrids are single points there. DD-PBE0 has 1/ε∞ of exact exchange, and HISS is a double range-separated hybrid. \"HSE06, relaxed\" is no single point, but has each structure converged again in HSE06. At each charge DFT relaxed starting structures about the site, and for a full shell that stayed there a learned potential proposed more. The lowest form at the site was taken, which needn't be the lowest in the cell. Where hops were searched, it then settled, step by step, into any lower minimum that it reaches with its electrons kept, either over less than 0.2 eV or, if that minimum is no hop away, by a way no higher than its lowest hop. Values are for the settled form unless they say otherwise. H was searched throughout one sphere, of radius 3.5 Å about an O, so its forms lie at different places. At +1 it's a hydroxyl. At −1 it was searched as H⁻ on metal, and separately as a hydroxyl beside two electrons that metals trap within 4.2 Å of the H, and a level takes the lower of those in each method unless it says otherwise. That second search mostly began by drawing two metals together as the O between them made way. It had no learned potential, hops or settling, so how fast its form arises is unknown, and charge 0 wasn't started from it. A hop moves an O or H by over 1.5 Å to another site, or changes what an H is bonded to. It keeps any trapped electrons at every minimum and saddle on its way, and in r²SCAN has a barrier back of at least 0.15 eV. Its barrier is r²SCAN's highest saddle over the start, with no zero-point energy or correction for images. Where it has several, those within 0.1 eV of that one were tested too, and some lower ones, as where its prefactor is large. Its rate adds the waiting time over any of them that lengthens the wait by a quarter or more in some method. An untested one may still be the slowest. A rate is along that one way, and counts no time in any minimum but the start. A hop's end may fall further. A single hop may be undone, so these aren't the activation energies of diffusion. A hop is a site's lowest of its sort in r²SCAN, even where the defect would sooner ionise. A site has no value where none of that sort was converged, and may have none where its search suggests a lower one, so those that have one needn't be typical. Nor has it one in a method in which the hop is shallow, with a filled level at its start or a counted saddle over the conduction edge or within 0.3 eV of it. Rates are from harmonic transition-state theory with quantum modes and no thermal expansion, times Skodje and Truhlar's tunnelling factor for a parabolic barrier. A prefactor is one saddle's rate divided by exp(−barrier/kT), so it includes the zero-point energy, which the barrier leaves out. Every method's rate has r²SCAN's prefactor, in which any other mode within 15 cm⁻¹ of zero counts as 15. Two sites of a cell that give the same values, as where they lead to one form, count once. The methods share their sites, so they can agree on a difference that is only the sites' scatter, and the margin is only about one standard error of a difference. Against the RPA at the same structures, 36 barriers of defects with H were on average 12% lower in r²SCAN, and 7 to 8% in HSE06 and DD-PBE0, while HISS's scattered by 12%. For 24 of bare vacancies, the root mean square difference was 5% in HSE06 and DD-PBE0, 10% in r²SCAN and 14% in HISS. Converged again in cells eight times as large, in r²SCAN at the lower cutoff, 61 barriers moved by 0.10 eV (root mean square; 12% of their mean), and most where the defect rearranges the film widely. Nine more had saddles whose filled level lay over r²SCAN's conduction edge or within 0.3 eV of it, and at least four of those ionised. Even with their electrons kept at the defect, the nine fell by 25% on average (17% in HSE06 at those structures), and two by over 75%. We found no measurement of single hops in a film, or of H⁻'s, so only H⁺'s long-range diffusion was tested. For H⁺ in crystalline In₂O₃, HSE06's diffusivity at 450 °C was 6 times the measured one, within our bar of 30 times, but its activation energy was 44% (0.21 eV) too high, which misses our bar of 25%. In amorphous InGaZnO₄, HSE06's diffusivity (a geometric mean of eight cells) was off from four measured ones by a factor of 12 (from the logarithms' root mean square), within the bar of 30, being about 12 times too low at 100 °C and 19 times too high at 400. Its activation energy was 54% (0.44 eV) over the slope through those four, which misses the bar of 25%, and the other methods' were 46 to 68% over. The search was widened after the first comparison, in which HSE06 had a factor of 14 and 61%. The four are from one study, by way of a later paper's figure, of films rich in H whose ratio we took to be 1:1:1, and don't lie on one line: deuterium's slope up to 200 °C is 0.89 eV, and H's from 300 °C is 1.29. In crystalline ZnO, where we set no bar as measured slopes disagree, HSE06's diffusivity at 300 °C was about 85 times two measured ones, which traps may lower. Models of films' anneals and transistors' drift that were built on like calculations have missed their tests against measurements."], "members": [{"member": "In:Ga:Zn = 1:0:5, cooled at 30 K/ps", "note": "Over 8 of 24 sites, with a standard error of about 0.54. In r²SCAN the hop is shallow at 8 of them, where a larger cell would probably lower its barrier.", "HSE06": 5.6, "DD-PBE0": 5.5, "HISS": 4.0, "HSE06, relaxed": 5.6}, {"member": "In:Ga:Zn = 0:1:5, cooled at 30 K/ps", "note": "Over 16 of 28 sites, with a standard error of about 0.47. In r²SCAN the hop is shallow at 9 of them, where a larger cell would probably lower its barrier.", "HSE06": 5.9, "DD-PBE0": 5.5, "HISS": 4.3, "HSE06, relaxed": 5.9}], "agreement": {"margin": 0.76, "all methods": {"on_each_member's_sign": {"agree": 2, "disagree": 0}, "on_each_pair's_order": {"agree": 0, "disagree": 0, "too_close_to_tell": 1}}, "DD-PBE0 against HSE06": {"on_each_member's_sign": {"agree": 2, "disagree": 0}, "on_each_pair's_order": {"agree": 0, "disagree": 0, "too_close_to_tell": 1}, "mean_difference": -0.25, "mean_absolute_difference_as_percent_of_the_mean_size": 4.3, "mean_absolute_difference_in_changes_between_members_as_percent_of_their_mean_size": null}, "HISS against HSE06": {"on_each_member's_sign": {"agree": 2, "disagree": 0}, "on_each_pair's_order": {"agree": 0, "disagree": 0, "too_close_to_tell": 1}, "mean_difference": -1.6, "mean_absolute_difference_as_percent_of_the_mean_size": 27.8, "mean_absolute_difference_in_changes_between_members_as_percent_of_their_mean_size": null}, "HSE06, relaxed against HSE06": {"on_each_member's_sign": {"agree": 2, "disagree": 0}, "on_each_pair's_order": {"agree": 0, "disagree": 0, "too_close_to_tell": 1}, "mean_difference": 0.0, "mean_absolute_difference_as_percent_of_the_mean_size": 0.0, "mean_absolute_difference_in_changes_between_members_as_percent_of_their_mean_size": null}}}]}